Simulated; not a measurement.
{"material": "Y in Ta at 400 K", "family": "solutes at the grain boundaries of liners, plugs and other chip metals", "design": {"metal": "Ta", "solute": "Y", "kelvin": 400}, "subject": "A solute's segregation to high-angle grain boundaries of a metal", "method": "The DFT code: r²SCAN with PAW at 420 eV and Gaussian smearing of 0.2 eV, extrapolated to none, with spin where the host is Co, and a starting spin on solutes that may keep one. One solute lies in a crystal of 96 to 128 atoms, or at one of three high-angle boundaries in a periodic bicrystal of 80 to 112. The learned potential PET-OMat (or PET-MAD, for Ti, and for O and F in Co, Mo and W) picks up to four sites at each, and DFT relaxes them. The boundaries' widths, the harmonic vibrations and the thermal expansion come from such a potential. White and Coghlan's isotherm combines the sites. Each energy is corrected, from DFT's stress, for the strain that the cell would release if the grain could swell or the boundary widen. The boundary's stiffness is the potential's.", "check_against_measurements": {"summary": "No usable free energy of one solute was found measured in any of these metals, so the checks are on others. On fourteen pairs in Cu, Ni, Al, Pt and Nb, the change between two solutes was 0.28 eV off, against 0.46 for predicting no change, and on ten in Fe it was 0.55 against 0.35, mostly since P and S were 1.1 and 0.7 eV too strong, with nearly every large change in the right direction. The measured values were about 0.6 of ours, so the error grows with the strength. Four pairs in hcp metals were checked, which is too few for a verdict. Ca and Y in Mg (−0.37 and −0.25 eV) were near the −0.32 and −0.27 that we derived from single boundaries' profiles (Mouhib 2024, whose own value from the peak is about −0.16, and Robson 2016). Co and Cr in Zr were too strong by 1.2 and 0.5 eV, against tracer diffusion's −0.07 and 0 (Corvalán Moya 2007), and the cause is unchecked. In an as-grown Ru film, which needn't be at equilibrium, one impurity that segregates in our calculation wasn't enriched at the boundaries (Wang and co-workers). Nothing checks the deepest site or the added volume, and the clean boundaries' energies, which the reports print, failed a check against hot metals, by threefold in W and Mo.", "properties": {"free energy of segregation to the boundaries": {"bar": "unchecked", "least_change_taken_as_resolved": "0.7 eV"}}, "failed": {"a clean boundary's energy": "an error in a change of 0.60 in the logarithm, against a bar of 0.30 and 0.50 for predicting no change"}}, "limits": "Three ordered boundaries stand for a polycrystal's. The sites fill independently, so solutes neither attract nor repel one another, beyond their own images 5 to 10 Å away. Whether the solute would dissolve or precipitate isn't tested. A site is set aside if the boundary rebuilds around it and stays so without the solute. In the small cell one grain can slide about 1 Å towards a solute. Such sites are kept, and their number is rough. A solute with no preference comes out near −0.05 eV, since the sites that are counted can make several monolayers. The boundaries in Ti, hcp Co and Au include twins or other boundaries of low energy, since some that are more general rebuild in the potential. r²SCAN in the DFT code gives hcp Co a fault of −75 mJ/m², against a measured 27 (Korner 1983), and magnetises Pd, which is held nonmagnetic here. The causes are unchecked. A solute with spin starts from one state in each cell, and no lower one is sought. In test cells of non-magnetic metals, of which only Cu's had a grain boundary, other starts lowered none by more than 0.13 eV, except Co in Au (0.7 eV). At the twist boundaries of Ti and hcp Co, the k-mesh lacks some of the cell's symmetry along its long axis, which the DFT code may warn of. The effect wasn't measured.", "values": [{"property": "volume that one dissolved atom adds", "value": 8.471, "unit": "Å³"}, {"property": "free energy of segregation to the boundaries", "value": -1.379, "unit": "eV"}, {"property": "segregation energy at the deepest site that was calculated", "value": -1.564, "unit": "eV"}], "free_energy_of_segregation_eV_by_kelvin": {"400": -1.379, "500": -1.338, "600": -1.3, "700": -1.266, "800": -1.233, "900": -1.202}, "report": "Ta is bcc here, with a = 3.305 Å and a bulk modulus of 202 GPa.\nIn the grain, Y (in place of one Ta, 14 neighbours at 2.97–3.34 Å and the next at 4.68) changes the volume by +8.47 Å³, or +47% of one Ta atom's. The learned potential PET-OMat relaxed that cell, and r²SCAN relaxed it further.\nThe energy to move one Y from the grain to each site, without vibrations, so that a negative one attracts it. The learned potential PET-OMat picked and first relaxed these sites, and r²SCAN in the DFT code relaxed them further wherever its forces asked for that. A site's number names a place in that clean boundary, and is the same for every solute in this metal. Its count can take in other sites that are nearly alike.\n  Σ11(332) tilt, clean 1.24 J/m² at 0 K:\n    -1.32 eV, counted as 7.8 sites/nm² (in place of one Ta, with the grains slid, 12 neighbours at 2.99–3.35 Å and the next at 3.78)\n  Σ5(310) tilt, clean 1.55 J/m² at 0 K:\n    -1.56 eV, counted as 11.6 sites/nm² (in place of one Ta, 0.2 Å from site 1, with like sites only 2.94 Å apart, 15 neighbours at 2.75–3.85 Å and the next at 4.21)\n    -1.23 eV, counted as 11.6 sites/nm² (in place of one Ta, 0.5 Å from site 2, 13 neighbours at 2.67–3.65 Å and the next at 3.97)\n  Σ5(210) tilt, clean 1.50 J/m² at 0 K:\n    -1.56 eV, counted as 4.1 sites/nm² (in place of one Ta, 0.7 Å from site 3, with like sites only 2.63 Å apart, 14 neighbours at 2.76–3.65 Å and the next at 3.97)\n    -1.34 eV, counted as 4.1 sites/nm² (in place of one Ta, 0.0 Å from site 1, 16 neighbours at 3.04–3.76 Å and the next at 4.81)\n    -1.30 eV, counted as 4.1 sites/nm² (in place of one Ta, 0.4 Å from site 3, with like sites only 2.63 Å apart, 12 neighbours at 2.71–3.54 Å and the next at 3.95)\nTo the three boundaries together, at 400 K and a quarter of a monolayer, the free energy of segregation is -1.38 eV. It would be -1.51 without the vibrations and thermal expansion, which are the learned potential's, on the structures that it relaxed.\nThe isotherm gives every solute a lone atom's energy, even on neighbouring sites. If only every second one could fill where like sites are marked as close, and no site but those listed, the free energy would be -1.28 eV.", "cells": [{"cell": "clean grain", "k_mesh": [4, 4, 4], "energy_eV": -1272872.4726593425, "stress_GPa": [[-0.051, 0.0, -0.0], [0.0, -0.051, 0.0], [-0.0, 0.0, -0.051]], "total_site_moment_bohr_magnetons": 0.0, "start_made_by": "the ideal lattice", "start_angstrom": {"symbols": ["Ta", "Ta", "Ta", "Ta", "Ta", "Ta", "Ta", "Ta", "Ta", "Ta", "Ta", "Ta", "Ta", "Ta", "Ta", "Ta", "Ta", "Ta", "Ta", "Ta", "Ta", "Ta", "Ta", "Ta", "Ta", "Ta", "Ta", "Ta", "Ta", "Ta", "Ta", "Ta", "Ta", "Ta", "Ta", "Ta", "Ta", "Ta", "Ta", "Ta", "Ta", "Ta", "Ta", "Ta", "Ta", "Ta", "Ta", "Ta", "Ta", "Ta", "Ta", "Ta", "Ta", "Ta", "Ta", "Ta", "Ta", "Ta", "Ta", "Ta", "Ta", "Ta", "Ta", "Ta", "Ta", "Ta", "Ta", "Ta", "Ta", "Ta", "Ta", "Ta", "Ta", "Ta", "Ta", "Ta", "Ta", "Ta", "Ta", "Ta", "Ta", "Ta", "Ta", "Ta", "Ta", "Ta", "Ta", "Ta", "Ta", "Ta", "Ta", "Ta", "Ta", "Ta", "Ta", "Ta", "Ta", "Ta", "Ta", "Ta", "Ta", "Ta", "Ta", "Ta", "Ta", "Ta", "Ta", "Ta", "Ta", "Ta", "Ta", "Ta", "Ta", "Ta", "Ta", "Ta", "Ta", "Ta", "Ta", "Ta", "Ta", "Ta", "Ta", "Ta", "Ta", "Ta", "Ta", "Ta"], "cell": [[13.2208, 0.0, 0.0], [0.0, 13.2208, 0.0], [0.0, 0.0, 13.2208]], "positions": [[0.0, 0.0, 0.0], [1.6526, 1.6526, 1.6526], [0.0, 0.0, 3.3052], [1.6526, 1.6526, 4.9578], [0.0, 0.0, 6.6104], [1.6526, 1.6526, 8.263], [0.0, 0.0, 9.9156], [1.6526, 1.6526, 11.5682], [0.0, 3.3052, 0.0], [1.6526, 4.9578, 1.6526], [0.0, 3.3052, 3.3052], [1.6526, 4.9578, 4.9578], [0.0, 3.3052, 6.6104], [1.6526, 4.9578, 8.263], [0.0, 3.3052, 9.9156], [1.6526, 4.9578, 11.5682], [0.0, 6.6104, 0.0], [1.6526, 8.263, 1.6526], [0.0, 6.6104, 3.3052], [1.6526, 8.263, 4.9578], [0.0, 6.6104, 6.6104], [1.6526, 8.263, 8.263], [0.0, 6.6104, 9.9156], [1.6526, 8.263, 11.5682], [0.0, 9.9156, 0.0], [1.6526, 11.5682, 1.6526], [0.0, 9.9156, 3.3052], [1.6526, 11.5682, 4.9578], [0.0, 9.9156, 6.6104], [1.6526, 11.5682, 8.263], [0.0, 9.9156, 9.9156], [1.6526, 11.5682, 11.5682], [3.3052, 0.0, 0.0], [4.9578, 1.6526, 1.6526], [3.3052, 0.0, 3.3052], [4.9578, 1.6526, 4.9578], [3.3052, 0.0, 6.6104], [4.9578, 1.6526, 8.263], [3.3052, 0.0, 9.9156], [4.9578, 1.6526, 11.5682], [3.3052, 3.3052, 0.0], [4.9578, 4.9578, 1.6526], [3.3052, 3.3052, 3.3052], [4.9578, 4.9578, 4.9578], [3.3052, 3.3052, 6.6104], [4.9578, 4.9578, 8.263], [3.3052, 3.3052, 9.9156], [4.9578, 4.9578, 11.5682], [3.3052, 6.6104, 0.0], [4.9578, 8.263, 1.6526], [3.3052, 6.6104, 3.3052], [4.9578, 8.263, 4.9578], [3.3052, 6.6104, 6.6104], [4.9578, 8.263, 8.263], [3.3052, 6.6104, 9.9156], [4.9578, 8.263, 11.5682], [3.3052, 9.9156, 0.0], [4.9578, 11.5682, 1.6526], [3.3052, 9.9156, 3.3052], [4.9578, 11.5682, 4.9578], [3.3052, 9.9156, 6.6104], [4.9578, 11.5682, 8.263], [3.3052, 9.9156, 9.9156], [4.9578, 11.5682, 11.5682], [6.6104, 0.0, 0.0], [8.263, 1.6526, 1.6526], [6.6104, 0.0, 3.3052], [8.263, 1.6526, 4.9578], [6.6104, 0.0, 6.6104], [8.263, 1.6526, 8.263], [6.6104, 0.0, 9.9156], [8.263, 1.6526, 11.5682], [6.6104, 3.3052, 0.0], [8.263, 4.9578, 1.6526], [6.6104, 3.3052, 3.3052], [8.263, 4.9578, 4.9578], [6.6104, 3.3052, 6.6104], [8.263, 4.9578, 8.263], [6.6104, 3.3052, 9.9156], [8.263, 4.9578, 11.5682], [6.6104, 6.6104, 0.0], [8.263, 8.263, 1.6526], [6.6104, 6.6104, 3.3052], [8.263, 8.263, 4.9578], [6.6104, 6.6104, 6.6104], [8.263, 8.263, 8.263], [6.6104, 6.6104, 9.9156], [8.263, 8.263, 11.5682], [6.6104, 9.9156, 0.0], [8.263, 11.5682, 1.6526], [6.6104, 9.9156, 3.3052], [8.263, 11.5682, 4.9578], [6.6104, 9.9156, 6.6104], [8.263, 11.5682, 8.263], [6.6104, 9.9156, 9.9156], [8.263, 11.5682, 11.5682], [9.9156, 0.0, 0.0], [11.5682, 1.6526, 1.6526], [9.9156, 0.0, 3.3052], [11.5682, 1.6526, 4.9578], [9.9156, 0.0, 6.6104], [11.5682, 1.6526, 8.263], [9.9156, 0.0, 9.9156], [11.5682, 1.6526, 11.5682], [9.9156, 3.3052, 0.0], [11.5682, 4.9578, 1.6526], [9.9156, 3.3052, 3.3052], [11.5682, 4.9578, 4.9578], [9.9156, 3.3052, 6.6104], [11.5682, 4.9578, 8.263], [9.9156, 3.3052, 9.9156], [11.5682, 4.9578, 11.5682], [9.9156, 6.6104, 0.0], [11.5682, 8.263, 1.6526], [9.9156, 6.6104, 3.3052], [11.5682, 8.263, 4.9578], [9.9156, 6.6104, 6.6104], [11.5682, 8.263, 8.263], [9.9156, 6.6104, 9.9156], [11.5682, 8.263, 11.5682], [9.9156, 9.9156, 0.0], [11.5682, 11.5682, 1.6526], [9.9156, 9.9156, 3.3052], [11.5682, 11.5682, 4.9578], [9.9156, 9.9156, 6.6104], [11.5682, 11.5682, 8.263], [9.9156, 9.9156, 9.9156], [11.5682, 11.5682, 11.5682]]}, "relaxed_by_dft_angstrom": {"symbols": ["Ta", "Ta", "Ta", "Ta", "Ta", "Ta", "Ta", "Ta", "Ta", "Ta", "Ta", "Ta", "Ta", "Ta", "Ta", "Ta", "Ta", "Ta", "Ta", "Ta", "Ta", "Ta", "Ta", "Ta", "Ta", "Ta", "Ta", "Ta", "Ta", "Ta", "Ta", "Ta", "Ta", "Ta", "Ta", "Ta", "Ta", "Ta", "Ta", "Ta", "Ta", "Ta", "Ta", "Ta", "Ta", "Ta", "Ta", "Ta", "Ta", "Ta", "Ta", "Ta", "Ta", "Ta", "Ta", "Ta", "Ta", "Ta", "Ta", "Ta", "Ta", "Ta", "Ta", "Ta", "Ta", "Ta", "Ta", "Ta", "Ta", "Ta", "Ta", "Ta", "Ta", "Ta", "Ta", "Ta", "Ta", "Ta", "Ta", "Ta", "Ta", "Ta", "Ta", "Ta", "Ta", "Ta", "Ta", "Ta", "Ta", "Ta", "Ta", "Ta", "Ta", "Ta", "Ta", "Ta", "Ta", "Ta", "Ta", "Ta", "Ta", "Ta", "Ta", "Ta", "Ta", "Ta", "Ta", "Ta", "Ta", "Ta", "Ta", "Ta", "Ta", "Ta", "Ta", "Ta", "Ta", "Ta", "Ta", "Ta", "Ta", "Ta", "Ta", "Ta", "Ta", "Ta", "Ta", "Ta"], "cell": [[13.2208, 0.0, 0.0], [0.0, 13.2208, 0.0], [0.0, 0.0, 13.2208]], "positions": [[-0.0, -0.0, -0.0], [1.6526, 1.6526, 1.6526], [-0.0, -0.0, 3.3052], [1.6526, 1.6526, 4.9578], [-0.0, -0.0, 6.6104], [1.6526, 1.6526, 8.263], [-0.0, -0.0, 9.9156], [1.6526, 1.6526, 11.5682], [-0.0, 3.3052, -0.0], [1.6526, 4.9578, 1.6526], [-0.0, 3.3052, 3.3052], [1.6526, 4.9578, 4.9578], [-0.0, 3.3052, 6.6104], [1.6526, 4.9578, 8.263], [-0.0, 3.3052, 9.9156], [1.6526, 4.9578, 11.5682], [-0.0, 6.6104, -0.0], [1.6526, 8.263, 1.6526], [-0.0, 6.6104, 3.3052], [1.6526, 8.263, 4.9578], [-0.0, 6.6104, 6.6104], [1.6526, 8.263, 8.263], [-0.0, 6.6104, 9.9156], [1.6526, 8.263, 11.5682], [-0.0, 9.9156, -0.0], [1.6526, 11.5682, 1.6526], [-0.0, 9.9156, 3.3052], [1.6526, 11.5682, 4.9578], [-0.0, 9.9156, 6.6104], [1.6526, 11.5682, 8.263], [-0.0, 9.9156, 9.9156], [1.6526, 11.5682, 11.5682], [3.3052, -0.0, -0.0], [4.9578, 1.6526, 1.6526], [3.3052, -0.0, 3.3052], [4.9578, 1.6526, 4.9578], [3.3052, -0.0, 6.6104], [4.9578, 1.6526, 8.263], [3.3052, -0.0, 9.9156], [4.9578, 1.6526, 11.5682], [3.3052, 3.3052, -0.0], [4.9578, 4.9578, 1.6526], [3.3052, 3.3052, 3.3052], [4.9578, 4.9578, 4.9578], [3.3052, 3.3052, 6.6104], [4.9578, 4.9578, 8.263], [3.3052, 3.3052, 9.9156], [4.9578, 4.9578, 11.5682], [3.3052, 6.6104, -0.0], [4.9578, 8.263, 1.6526], [3.3052, 6.6104, 3.3052], [4.9578, 8.263, 4.9578], [3.3052, 6.6104, 6.6104], [4.9578, 8.263, 8.263], [3.3052, 6.6104, 9.9156], [4.9578, 8.263, 11.5682], [3.3052, 9.9156, -0.0], [4.9578, 11.5682, 1.6526], [3.3052, 9.9156, 3.3052], [4.9578, 11.5682, 4.9578], [3.3052, 9.9156, 6.6104], [4.9578, 11.5682, 8.263], [3.3052, 9.9156, 9.9156], [4.9578, 11.5682, 11.5682], [6.6104, -0.0, -0.0], [8.263, 1.6526, 1.6526], [6.6104, -0.0, 3.3052], [8.263, 1.6526, 4.9578], [6.6104, -0.0, 6.6104], [8.263, 1.6526, 8.263], [6.6104, -0.0, 9.9156], [8.263, 1.6526, 11.5682], [6.6104, 3.3052, -0.0], [8.263, 4.9578, 1.6526], [6.6104, 3.3052, 3.3052], [8.263, 4.9578, 4.9578], [6.6104, 3.3052, 6.6104], [8.263, 4.9578, 8.263], [6.6104, 3.3052, 9.9156], [8.263, 4.9578, 11.5682], [6.6104, 6.6104, -0.0], [8.263, 8.263, 1.6526], [6.6104, 6.6104, 3.3052], [8.263, 8.263, 4.9578], [6.6104, 6.6104, 6.6104], [8.263, 8.263, 8.263], [6.6104, 6.6104, 9.9156], [8.263, 8.263, 11.5682], [6.6104, 9.9156, -0.0], [8.263, 11.5682, 1.6526], [6.6104, 9.9156, 3.3052], [8.263, 11.5682, 4.9578], [6.6104, 9.9156, 6.6104], [8.263, 11.5682, 8.263], [6.6104, 9.9156, 9.9156], [8.263, 11.5682, 11.5682], [9.9156, -0.0, -0.0], [11.5682, 1.6526, 1.6526], [9.9156, -0.0, 3.3052], [11.5682, 1.6526, 4.9578], [9.9156, -0.0, 6.6104], [11.5682, 1.6526, 8.263], [9.9156, -0.0, 9.9156], [11.5682, 1.6526, 11.5682], [9.9156, 3.3052, -0.0], [11.5682, 4.9578, 1.6526], [9.9156, 3.3052, 3.3052], [11.5682, 4.9578, 4.9578], [9.9156, 3.3052, 6.6104], [11.5682, 4.9578, 8.263], [9.9156, 3.3052, 9.9156], [11.5682, 4.9578, 11.5682], [9.9156, 6.6104, -0.0], [11.5682, 8.263, 1.6526], [9.9156, 6.6104, 3.3052], [11.5682, 8.263, 4.9578], [9.9156, 6.6104, 6.6104], [11.5682, 8.263, 8.263], [9.9156, 6.6104, 9.9156], [11.5682, 8.263, 11.5682], [9.9156, 9.9156, -0.0], [11.5682, 11.5682, 1.6526], [9.9156, 9.9156, 3.3052], [11.5682, 11.5682, 4.9578], [9.9156, 9.9156, 6.6104], [11.5682, 11.5682, 8.263], [9.9156, 9.9156, 9.9156], [11.5682, 11.5682, 11.5682]]}}, {"cell": "grain with one Y", "site": "in place of one Ta, 14 neighbours at 2.97–3.34 Å and the next at 4.68", "energy_from_the_grain_eV": 0.0, "k_mesh": [4, 4, 4], "energy_eV": -1266785.7860720616, "stress_GPa": [[-0.7926, -0.0, -0.0], [-0.0, -0.7926, -0.0], [-0.0, -0.0, -0.7926]], "total_site_moment_bohr_magnetons": 0.0, "start_made_by": "relaxation in the learned potential PET-OMat", "start_angstrom": {"symbols": ["Y", "Ta", "Ta", "Ta", "Ta", "Ta", "Ta", "Ta", "Ta", "Ta", "Ta", "Ta", "Ta", "Ta", "Ta", "Ta", "Ta", "Ta", "Ta", "Ta", "Ta", "Ta", "Ta", "Ta", "Ta", "Ta", "Ta", "Ta", "Ta", "Ta", "Ta", "Ta", "Ta", "Ta", "Ta", "Ta", "Ta", "Ta", "Ta", "Ta", "Ta", "Ta", "Ta", "Ta", "Ta", "Ta", "Ta", "Ta", "Ta", "Ta", "Ta", "Ta", "Ta", "Ta", "Ta", "Ta", "Ta", "Ta", "Ta", "Ta", "Ta", "Ta", "Ta", "Ta", "Ta", "Ta", "Ta", "Ta", "Ta", "Ta", "Ta", "Ta", "Ta", "Ta", "Ta", "Ta", "Ta", "Ta", "Ta", "Ta", "Ta", "Ta", "Ta", "Ta", "Ta", "Ta", "Ta", "Ta", "Ta", "Ta", "Ta", "Ta", "Ta", "Ta", "Ta", "Ta", "Ta", "Ta", "Ta", "Ta", "Ta", "Ta", "Ta", "Ta", "Ta", "Ta", "Ta", "Ta", "Ta", "Ta", "Ta", "Ta", "Ta", "Ta", "Ta", "Ta", "Ta", "Ta", "Ta", "Ta", "Ta", "Ta", "Ta", "Ta", "Ta", "Ta", "Ta", "Ta"], "cell": [[13.2208, 0.0, 0.0], [0.0, 13.2208, 0.0], [0.0, 0.0, 13.2208]], "positions": [[0.000457, 0.001355, 0.004553], [1.718909, 1.719807, 1.723004], [0.000457, 0.001355, 3.318865], [1.652023, 1.652922, 4.9684], [0.000457, 0.001355, 6.614953], [1.652023, 1.652922, 8.261505], [0.000457, 0.001355, 9.911041], [1.718909, 1.719807, 11.506901], [0.000457, 3.315668, 0.004553], [1.652023, 4.965203, 1.656119], [0.000457, 3.315542, 3.318739], [1.649818, 4.962475, 4.965672], [0.000457, 3.31016, 6.614953], [1.649818, 4.962475, 8.264233], [0.000457, 3.315542, 9.911166], [1.652023, 4.965203, 11.573787], [0.000457, 6.611755, 0.004553], [1.652023, 8.258308, 1.656119], [0.000457, 6.611755, 3.313358], [1.649818, 8.261036, 4.965672], [0.000457, 6.611755, 6.614953], [1.649818, 8.261036, 8.264233], [0.000457, 6.611755, 9.916548], [1.652023, 8.258308, 11.573787], [0.000457, 9.907843, 0.004553], [1.718909, 11.503704, 1.723004], [0.000457, 9.907969, 3.318739], [1.652023, 11.570589, 4.9684], [0.000457, 9.913351, 6.614953], [1.652023, 11.570589, 8.261505], [0.000457, 9.907969, 9.911166], [1.718909, 11.503704, 11.506901], [3.314769, 0.001355, 0.004553], [4.964305, 1.652922, 1.656119], [3.314644, 0.001355, 3.318739], [4.961577, 1.650716, 4.965672], [3.309262, 0.001355, 6.614953], [4.961577, 1.650716, 8.264233], [3.314644, 0.001355, 9.911166], [4.964305, 1.652922, 11.573787], [3.314644, 3.315542, 0.004553], [4.961577, 4.962475, 1.653913], [3.323281, 3.324179, 3.327376], [4.959585, 4.960483, 4.96368], [3.305532, 3.30643, 6.614953], [4.959585, 4.960483, 8.266225], [3.323281, 3.324179, 9.902529], [4.961577, 4.962475, 11.575992], [3.309262, 6.611755, 0.004553], [4.961577, 8.261036, 1.653913], [3.305532, 6.611755, 3.309627], [4.959585, 8.263028, 4.96368], [3.303678, 6.611755, 6.614953], [4.959585, 8.263028, 8.266225], [3.305532, 6.611755, 9.920278], [4.961577, 8.261036, 11.575992], [3.314644, 9.907969, 0.004553], [4.964305, 11.570589, 1.656119], [3.323281, 9.899332, 3.327376], [4.961577, 11.572795, 4.965672], [3.305532, 9.917081, 6.614953], [4.961577, 11.572795, 8.264233], [3.323281, 9.899332, 9.902529], [4.964305, 11.570589, 11.573787], [6.610857, 0.001355, 0.004553], [8.25741, 1.652922, 1.656119], [6.610857, 0.001355, 3.313358], [8.260138, 1.650716, 4.965672], [6.610857, 0.001355, 6.614953], [8.260138, 1.650716, 8.264233], [6.610857, 0.001355, 9.916548], [8.25741, 1.652922, 11.573787], [6.610857, 3.31016, 0.004553], [8.260138, 4.962475, 1.653913], [6.610857, 3.30643, 3.309627], [8.26213, 4.960483, 4.96368], [6.610857, 3.304576, 6.614953], [8.26213, 4.960483, 8.266225], [6.610857, 3.30643, 9.920278], [8.260138, 4.962475, 11.575992], [6.610857, 6.611755, 0.004553], [8.260138, 8.261036, 1.653913], [6.610857, 6.611755, 3.307773], [8.26213, 8.263028, 4.96368], [6.610857, 6.611755, 6.614953], [8.26213, 8.263028, 8.266225], [6.610857, 6.611755, 9.922132], [8.260138, 8.261036, 11.575992], [6.610857, 9.913351, 0.004553], [8.25741, 11.570589, 1.656119], [6.610857, 9.917081, 3.309627], [8.260138, 11.572795, 4.965672], [6.610857, 9.918935, 6.614953], [8.260138, 11.572795, 8.264233], [6.610857, 9.917081, 9.920278], [8.25741, 11.570589, 11.573787], [9.906945, 0.001355, 0.004553], [11.502806, 1.719807, 1.723004], [9.907071, 0.001355, 3.318739], [11.569691, 1.652922, 4.9684], [9.912453, 0.001355, 6.614953], [11.569691, 1.652922, 8.261505], [9.907071, 0.001355, 9.911166], [11.502806, 1.719807, 11.506901], [9.907071, 3.315542, 0.004553], [11.569691, 4.965203, 1.656119], [9.898434, 3.324179, 3.327376], [11.571897, 4.962475, 4.965672], [9.916183, 3.30643, 6.614953], [11.571897, 4.962475, 8.264233], [9.898434, 3.324179, 9.902529], [11.569691, 4.965203, 11.573787], [9.912453, 6.611755, 0.004553], [11.569691, 8.258308, 1.656119], [9.916183, 6.611755, 3.309627], [11.571897, 8.261036, 4.965672], [9.918037, 6.611755, 6.614953], [11.571897, 8.261036, 8.264233], [9.916183, 6.611755, 9.920278], [11.569691, 8.258308, 11.573787], [9.907071, 9.907969, 0.004553], [11.502806, 11.503704, 1.723004], [9.898434, 9.899332, 3.327376], [11.569691, 11.570589, 4.9684], [9.916183, 9.917081, 6.614953], [11.569691, 11.570589, 8.261505], [9.898434, 9.899332, 9.902529], [11.502806, 11.503704, 11.506901]]}, "relaxed_by_dft_angstrom": {"symbols": ["Y", "Ta", "Ta", "Ta", "Ta", "Ta", "Ta", "Ta", "Ta", "Ta", "Ta", "Ta", "Ta", "Ta", "Ta", "Ta", "Ta", "Ta", "Ta", "Ta", "Ta", "Ta", "Ta", "Ta", "Ta", "Ta", "Ta", "Ta", "Ta", "Ta", "Ta", "Ta", "Ta", "Ta", "Ta", "Ta", "Ta", "Ta", "Ta", "Ta", "Ta", "Ta", "Ta", "Ta", "Ta", "Ta", "Ta", "Ta", "Ta", "Ta", "Ta", "Ta", "Ta", "Ta", "Ta", "Ta", "Ta", "Ta", "Ta", "Ta", "Ta", "Ta", "Ta", "Ta", "Ta", "Ta", "Ta", "Ta", "Ta", "Ta", "Ta", "Ta", "Ta", "Ta", "Ta", "Ta", "Ta", "Ta", "Ta", "Ta", "Ta", "Ta", "Ta", "Ta", "Ta", "Ta", "Ta", "Ta", "Ta", "Ta", "Ta", "Ta", "Ta", "Ta", "Ta", "Ta", "Ta", "Ta", "Ta", "Ta", "Ta", "Ta", "Ta", "Ta", "Ta", "Ta", "Ta", "Ta", "Ta", "Ta", "Ta", "Ta", "Ta", "Ta", "Ta", "Ta", "Ta", "Ta", "Ta", "Ta", "Ta", "Ta", "Ta", "Ta", "Ta", "Ta", "Ta", "Ta"], "cell": [[13.2208, 0.0, 0.0], [0.0, 13.2208, 0.0], [0.0, 0.0, 13.2208]], "positions": [[0.000457, 0.001355, 0.004553], [1.717954, 1.718852, 1.722049], [0.000457, 0.001355, 3.341147], [1.656593, 1.657491, 4.971259], [0.000457, 0.001355, 6.614953], [1.656593, 1.657491, 8.258646], [0.000457, 0.001355, 9.888758], [1.717954, 1.718852, 11.507856], [0.000457, 3.33795, 0.004553], [1.656593, 4.968062, 1.660688], [0.000457, 3.31378, 3.316978], [1.648562, 4.963785, 4.966982], [0.000457, 3.310534, 6.614953], [1.648562, 4.963785, 8.262923], [0.000457, 3.31378, 9.912928], [1.656593, 4.968062, 11.569217], [0.000457, 6.611755, 0.004553], [1.656593, 8.255449, 1.660688], [0.000457, 6.611755, 3.313732], [1.648562, 8.259726, 4.966982], [0.000457, 6.611755, 6.614953], [1.648562, 8.259726, 8.262923], [0.000457, 6.611755, 9.916174], [1.656593, 8.255449, 11.569217], [0.000457, 9.885561, 0.004553], [1.717954, 11.504659, 1.722049], [0.000457, 9.909731, 3.316978], [1.656593, 11.56602, 4.971259], [0.000457, 9.912976, 6.614953], [1.656593, 11.56602, 8.258646], [0.000457, 9.909731, 9.912928], [1.717954, 11.504659, 11.507856], [3.337052, 0.001355, 0.004553], [4.967164, 1.657491, 1.660688], [3.312882, 0.001355, 3.316978], [4.962887, 1.649461, 4.966982], [3.309636, 0.001355, 6.614953], [4.962887, 1.649461, 8.262923], [3.312882, 0.001355, 9.912928], [4.967164, 1.657491, 11.569217], [3.312882, 3.31378, 0.004553], [4.962887, 4.963785, 1.652658], [3.321242, 3.32214, 3.325338], [4.956868, 4.957766, 4.960963], [3.304687, 3.305585, 6.614953], [4.956868, 4.957766, 8.268942], [3.321242, 3.32214, 9.904568], [4.962887, 4.963785, 11.577248], [3.309636, 6.611755, 0.004553], [4.962887, 8.259726, 1.652658], [3.304687, 6.611755, 3.308782], [4.956868, 8.265745, 4.960963], [3.316039, 6.611755, 6.614953], [4.956868, 8.265745, 8.268942], [3.304687, 6.611755, 9.921123], [4.962887, 8.259726, 11.577248], [3.312882, 9.909731, 0.004553], [4.967164, 11.56602, 1.660688], [3.321242, 9.90137, 3.325338], [4.962887, 11.57405, 4.966982], [3.304687, 9.917926, 6.614953], [4.962887, 11.57405, 8.262923], [3.321242, 9.90137, 9.904568], [4.967164, 11.56602, 11.569217], [6.610857, 0.001355, 0.004553], [8.254551, 1.657491, 1.660688], [6.610857, 0.001355, 3.313732], [8.258828, 1.649461, 4.966982], [6.610857, 0.001355, 6.614953], [8.258828, 1.649461, 8.262923], [6.610857, 0.001355, 9.916174], [8.254551, 1.657491, 11.569217], [6.610857, 3.310534, 0.004553], [8.258828, 4.963785, 1.652658], [6.610857, 3.305585, 3.308782], [8.264847, 4.957766, 4.960963], [6.610857, 3.316937, 6.614953], [8.264847, 4.957766, 8.268942], [6.610857, 3.305585, 9.921123], [8.258828, 4.963785, 11.577248], [6.610857, 6.611755, 0.004553], [8.258828, 8.259726, 1.652658], [6.610857, 6.611755, 3.320134], [8.264847, 8.265745, 4.960963], [6.610857, 6.611755, 6.614953], [8.264847, 8.265745, 8.268942], [6.610857, 6.611755, 9.909771], [8.258828, 8.259726, 11.577248], [6.610857, 9.912976, 0.004553], [8.254551, 11.56602, 1.660688], [6.610857, 9.917926, 3.308782], [8.258828, 11.57405, 4.966982], [6.610857, 9.906574, 6.614953], [8.258828, 11.57405, 8.262923], [6.610857, 9.917926, 9.921123], [8.254551, 11.56602, 11.569217], [9.884663, 0.001355, 0.004553], [11.503761, 1.718852, 1.722049], [9.908832, 0.001355, 3.316978], [11.565122, 1.657491, 4.971259], [9.912078, 0.001355, 6.614953], [11.565122, 1.657491, 8.258646], [9.908832, 0.001355, 9.912928], [11.503761, 1.718852, 11.507856], [9.908832, 3.31378, 0.004553], [11.565122, 4.968062, 1.660688], [9.900472, 3.32214, 3.325338], [11.573152, 4.963785, 4.966982], [9.917028, 3.305585, 6.614953], [11.573152, 4.963785, 8.262923], [9.900472, 3.32214, 9.904568], [11.565122, 4.968062, 11.569217], [9.912078, 6.611755, 0.004553], [11.565122, 8.255449, 1.660688], [9.917028, 6.611755, 3.308782], [11.573152, 8.259726, 4.966982], [9.905676, 6.611755, 6.614953], [11.573152, 8.259726, 8.262923], [9.917028, 6.611755, 9.921123], [11.565122, 8.255449, 11.569217], [9.908832, 9.909731, 0.004553], [11.503761, 11.504659, 1.722049], [9.900472, 9.90137, 3.325338], [11.565122, 11.56602, 4.971259], [9.917028, 9.917926, 6.614953], [11.565122, 11.56602, 8.258646], [9.900472, 9.90137, 9.904568], [11.503761, 11.504659, 11.507856]]}}, {"cell": "clean Σ11(332) tilt boundary", "k_mesh": [4, 6, 1], "energy_eV": -795537.3763485311, "stress_GPa": [[-1.1712, 0.0, -0.0], [0.0, -0.2354, -0.0], [-0.0, -0.0, 0.5971]], "total_site_moment_bohr_magnetons": 0.0, "start_made_by": "relaxation in the learned potential PET-OMat", "start_angstrom": {"symbols": ["Ta", "Ta", "Ta", "Ta", "Ta", "Ta", "Ta", "Ta", "Ta", "Ta", "Ta", "Ta", "Ta", "Ta", "Ta", "Ta", "Ta", "Ta", "Ta", "Ta", "Ta", "Ta", "Ta", "Ta", "Ta", "Ta", "Ta", "Ta", "Ta", "Ta", "Ta", "Ta", "Ta", "Ta", "Ta", "Ta", "Ta", "Ta", "Ta", "Ta", "Ta", "Ta", "Ta", "Ta", "Ta", "Ta", "Ta", "Ta", "Ta", "Ta", "Ta", "Ta", "Ta", "Ta", "Ta", "Ta", "Ta", "Ta", "Ta", "Ta", "Ta", "Ta", "Ta", "Ta", "Ta", "Ta", "Ta", "Ta", "Ta", "Ta", "Ta", "Ta", "Ta", "Ta", "Ta", "Ta", "Ta", "Ta", "Ta", "Ta"], "cell": [[9.348517, -0.0, 0.0], [0.0, 5.481054, 0.0], [0.0, 0.0, 28.438871]], "positions": [[5.85317, 3.288017, 21.998238], [8.190299, 1.697845, 22.157247], [5.85317, 0.303761, 23.309575], [8.190299, 4.204985, 23.75922], [5.85317, 2.772866, 24.645534], [8.190299, 1.244891, 25.220324], [5.85317, 5.255271, 26.006333], [8.190299, 3.755041, 26.669525], [5.85317, 2.259734, 27.398179], [8.190299, 0.774273, 28.089296], [1.178911, 4.753083, 0.368578], [3.51604, 3.267622, 1.059695], [1.178911, 1.772315, 1.788349], [3.51604, 0.272085, 2.45154], [1.178911, 4.282465, 3.23755], [3.51604, 2.75449, 3.81234], [1.178911, 1.322371, 4.698653], [3.51604, 5.223596, 5.148298], [1.178911, 3.829511, 6.300626], [3.51604, 2.239339, 6.459635], [5.85317, 0.54749, 20.679071], [3.51604, 4.438372, 20.520062], [5.85317, 3.044288, 19.367734], [3.51604, 1.464458, 18.918089], [5.85317, 0.032339, 18.031776], [3.51604, 3.985418, 17.456985], [5.85317, 2.514744, 16.670976], [3.51604, 1.014514, 16.007784], [5.85317, 5.000261, 15.27913], [3.51604, 3.5148, 14.588013], [5.85317, 2.012556, 13.86986], [3.51604, 0.527095, 13.178743], [5.85317, 4.512842, 12.450089], [3.51604, 3.012612, 11.786898], [5.85317, 1.541938, 11.000888], [3.51604, 5.495017, 10.426098], [5.85317, 4.062898, 9.539785], [3.51604, 2.483068, 9.09014], [5.85317, 1.088984, 7.937812], [3.51604, 4.979866, 7.778803], [1.178911, 3.288017, 21.998238], [3.51604, 1.697845, 22.157247], [1.178911, 0.303761, 23.309575], [3.51604, 4.204985, 23.75922], [1.178911, 2.772866, 24.645534], [3.51604, 1.244891, 25.220324], [1.178911, 5.255271, 26.006333], [3.51604, 3.755041, 26.669525], [1.178911, 2.259734, 27.398179], [3.51604, 0.774273, 28.089296], [5.85317, 4.753083, 0.368578], [8.190299, 3.267622, 1.059695], [5.85317, 1.772315, 1.788349], [8.190299, 0.272085, 2.45154], [5.85317, 4.282465, 3.23755], [8.190299, 2.75449, 3.81234], [5.85317, 1.322371, 4.698653], [8.190299, 5.223596, 5.148298], [5.85317, 3.829511, 6.300626], [8.190299, 2.239339, 6.459635], [1.178911, 0.54749, 20.679071], [8.190299, 4.438372, 20.520062], [1.178911, 3.044288, 19.367734], [8.190299, 1.464458, 18.918089], [1.178911, 0.032339, 18.031776], [8.190299, 3.985418, 17.456985], [1.178911, 2.514744, 16.670976], [8.190299, 1.014514, 16.007784], [1.178911, 5.000261, 15.27913], [8.190299, 3.5148, 14.588013], [1.178911, 2.012556, 13.86986], [8.190299, 0.527095, 13.178743], [1.178911, 4.512842, 12.450089], [8.190299, 3.012612, 11.786898], [1.178911, 1.541938, 11.000888], [8.190299, 5.495017, 10.426098], [1.178911, 4.062898, 9.539785], [8.190299, 2.483068, 9.09014], [1.178911, 1.088984, 7.937812], [8.190299, 4.979866, 7.778803]]}, "relaxed_by_dft_angstrom": {"symbols": ["Ta", "Ta", "Ta", "Ta", "Ta", "Ta", "Ta", "Ta", "Ta", "Ta", "Ta", "Ta", "Ta", "Ta", "Ta", "Ta", "Ta", "Ta", "Ta", "Ta", "Ta", "Ta", "Ta", "Ta", "Ta", "Ta", "Ta", "Ta", "Ta", "Ta", "Ta", "Ta", "Ta", "Ta", "Ta", "Ta", "Ta", "Ta", "Ta", "Ta", "Ta", "Ta", "Ta", "Ta", "Ta", "Ta", "Ta", "Ta", "Ta", "Ta", "Ta", "Ta", "Ta", "Ta", "Ta", "Ta", "Ta", "Ta", "Ta", "Ta", "Ta", "Ta", "Ta", "Ta", "Ta", "Ta", "Ta", "Ta", "Ta", "Ta", "Ta", "Ta", "Ta", "Ta", "Ta", "Ta", "Ta", "Ta", "Ta", "Ta"], "cell": [[9.348517, 0.0, 0.0], [0.0, 5.481054, 0.0], [0.0, 0.0, 28.438871]], "positions": [[5.85317, 3.276907, 22.007312], [8.190299, 1.690925, 22.125969], [5.85317, 0.286751, 23.280063], [8.190299, 4.209502, 23.778379], [5.85317, 2.76092, 24.634595], [8.190299, 1.24872, 25.24678], [5.85317, 5.25203, 25.992654], [8.190299, 3.761861, 26.69059], [5.85317, 2.259478, 27.392755], [8.190299, 0.776285, 28.102519], [1.178911, 4.751072, 0.355355], [3.51604, 3.267878, 1.065118], [1.178911, 1.765496, 1.767283], [3.51604, 0.275326, 2.46522], [1.178911, 4.278636, 3.211094], [3.51604, 2.766436, 3.823278], [1.178911, 1.317854, 4.679494], [3.51604, 5.240605, 5.17781], [1.178911, 3.836431, 6.331905], [3.51604, 2.250449, 6.450561], [5.85317, 0.53638, 20.669997], [3.51604, 4.431452, 20.55134], [5.85317, 3.027278, 19.397246], [3.51604, 1.468975, 18.89893], [5.85317, 0.020393, 18.042714], [3.51604, 3.989247, 17.430529], [5.85317, 2.511503, 16.684655], [3.51604, 1.021334, 15.986719], [5.85317, 5.000005, 15.284554], [3.51604, 3.516812, 14.57479], [5.85317, 2.010545, 13.883083], [3.51604, 0.527351, 13.17332], [5.85317, 4.506023, 12.471155], [3.51604, 3.015853, 11.773218], [5.85317, 1.538109, 11.027344], [3.51604, 5.506963, 10.41516], [5.85317, 4.058381, 9.558944], [3.51604, 2.500078, 9.060628], [5.85317, 1.095904, 7.906533], [3.51604, 4.990976, 7.787877], [1.178911, 3.276907, 22.007312], [3.51604, 1.690925, 22.125969], [1.178911, 0.286751, 23.280063], [3.51604, 4.209502, 23.778379], [1.178911, 2.76092, 24.634595], [3.51604, 1.24872, 25.24678], [1.178911, 5.25203, 25.992654], [3.51604, 3.761861, 26.69059], [1.178911, 2.259478, 27.392755], [3.51604, 0.776285, 28.102519], [5.85317, 4.751072, 0.355355], [8.190299, 3.267878, 1.065118], [5.85317, 1.765496, 1.767283], [8.190299, 0.275326, 2.46522], [5.85317, 4.278636, 3.211094], [8.190299, 2.766436, 3.823278], [5.85317, 1.317854, 4.679494], [8.190299, 5.240605, 5.17781], [5.85317, 3.836431, 6.331905], [8.190299, 2.250449, 6.450561], [1.178911, 0.53638, 20.669997], [8.190299, 4.431452, 20.55134], [1.178911, 3.027278, 19.397246], [8.190299, 1.468975, 18.89893], [1.178911, 0.020393, 18.042714], [8.190299, 3.989247, 17.430529], [1.178911, 2.511503, 16.684655], [8.190299, 1.021334, 15.986719], [1.178911, 5.000005, 15.284554], [8.190299, 3.516812, 14.57479], [1.178911, 2.010545, 13.883083], [8.190299, 0.527351, 13.17332], [1.178911, 4.506023, 12.471155], [8.190299, 3.015853, 11.773218], [1.178911, 1.538109, 11.027344], [8.190299, 5.506963, 10.41516], [1.178911, 4.058381, 9.558944], [8.190299, 2.500078, 9.060628], [1.178911, 1.095904, 7.906533], [8.190299, 4.990976, 7.787877]]}}, {"cell": "Σ11(332) tilt boundary with one Y", "site": "in place of one Ta, with the grains slid, 12 neighbours at 2.99–3.35 Å and the next at 3.78", "energy_from_the_grain_eV": -1.32, "k_mesh": [4, 6, 1], "energy_eV": -789451.9647759404, "stress_GPa": [[-2.0733, -0.0, -0.0], [-0.0, -1.3386, 0.3085], [-0.0, 0.3085, -1.2904]], "total_site_moment_bohr_magnetons": 0.0, "start_made_by": "relaxation in the learned potential PET-OMat", "start_angstrom": {"symbols": ["Ta", "Ta", "Ta", "Ta", "Ta", "Ta", "Ta", "Ta", "Ta", "Ta", "Ta", "Ta", "Ta", "Ta", "Ta", "Ta", "Ta", "Ta", "Ta", "Ta", "Ta", "Ta", "Ta", "Ta", "Ta", "Ta", "Ta", "Ta", "Ta", "Ta", "Ta", "Ta", "Ta", "Ta", "Ta", "Ta", "Ta", "Ta", "Ta", "Ta", "Ta", "Ta", "Ta", "Ta", "Ta", "Ta", "Ta", "Ta", "Ta", "Ta", "Ta", "Ta", "Ta", "Ta", "Ta", "Ta", "Ta", "Ta", "Ta", "Ta", "Ta", "Ta", "Ta", "Ta", "Ta", "Ta", "Ta", "Ta", "Ta", "Ta", "Ta", "Ta", "Ta", "Ta", "Y", "Ta", "Ta", "Ta", "Ta", "Ta"], "cell": [[9.348517, 0.0, 0.0], [0.0, 5.481054, 0.0], [0.0, 0.0, 28.438871]], "positions": [[5.85687, 2.970051, 22.267879], [8.193448, 1.404682, 21.741525], [5.85687, 0.488437, 23.533078], [8.193966, 4.398289, 23.339286], [5.85687, 3.32096, 24.867958], [8.194074, 1.747955, 24.97333], [5.85687, 5.865156, 26.164518], [8.193908, 4.289606, 26.592387], [5.85687, 2.859508, 27.49657], [8.193431, 1.326098, 28.056338], [1.182611, 5.342382, 0.395814], [3.520381, 3.842358, 1.05464], [1.182611, 2.34755, 1.76452], [3.520908, 0.870414, 2.482669], [1.182611, 4.845733, 3.154121], [3.525374, 3.381158, 3.885352], [1.182611, 1.865102, 4.559617], [3.525506, 5.882243, 5.301696], [1.182611, 4.382941, 6.032892], [3.518683, 2.887225, 6.631644], [5.85687, -0.046121, 20.910074], [3.520383, 3.918273, 20.356657], [5.85687, 2.42815, 19.588925], [3.521079, 0.949388, 18.871375], [5.85687, -0.565977, 18.179038], [3.524957, 3.442304, 17.455077], [5.85687, 1.931188, 16.776168], [3.526271, 0.45081, 16.06005], [5.85687, 4.431596, 15.35859], [3.519746, 2.928075, 14.698327], [5.85687, 1.445322, 13.893821], [3.522418, -0.109551, 13.338948], [5.85687, 3.966041, 12.418103], [3.622832, 2.329766, 12.041087], [5.85687, 0.91865, 10.695836], [3.500631, 4.782385, 10.664871], [5.85687, 3.925916, 8.994737], [3.611499, 2.314452, 9.26691], [5.85687, 1.414297, 7.444784], [3.52808, 5.342679, 8.014624], [1.182611, 2.969372, 22.267651], [3.520291, 1.404682, 21.741525], [1.182611, 0.4885, 23.532463], [3.519773, 4.398289, 23.339286], [1.182611, 3.321107, 24.867668], [3.519665, 1.747955, 24.97333], [1.182611, 5.864581, 26.164279], [3.519831, 4.289606, 26.592387], [1.182611, 2.858497, 27.496214], [3.520309, 1.326098, 28.056338], [5.85687, 5.343402, 0.39597], [8.193358, 3.842358, 1.05464], [5.85687, 2.348629, 1.766059], [8.192831, 0.870414, 2.482669], [5.85687, 4.849005, 3.158373], [8.188365, 3.381158, 3.885352], [5.85687, 1.867271, 4.574714], [8.188233, 5.882243, 5.301696], [5.85687, 4.387851, 6.038123], [8.195056, 2.887225, 6.631644], [1.182611, -0.047145, 20.909771], [8.193356, 3.918273, 20.356657], [1.182611, 2.427288, 19.590012], [8.192661, 0.949388, 18.871375], [1.182611, -0.569263, 18.183009], [8.188782, 3.442304, 17.455077], [1.182611, 1.928263, 16.791342], [8.187469, 0.45081, 16.06005], [1.182611, 4.427157, 15.360392], [8.193993, 2.928075, 14.698327], [1.182611, 1.456713, 13.962716], [8.191321, -0.109551, 13.338948], [1.182611, 3.930372, 12.509191], [8.090907, 2.329766, 12.041087], [1.182611, 1.162347, 10.719382], [8.213108, 4.782385, 10.664871], [1.182611, 3.907789, 8.886588], [8.10224, 2.314452, 9.26691], [1.182611, 1.422439, 7.382182], [8.185659, 5.342679, 8.014624]]}, "relaxed_by_dft_angstrom": {"symbols": ["Ta", "Ta", "Ta", "Ta", "Ta", "Ta", "Ta", "Ta", "Ta", "Ta", "Ta", "Ta", "Ta", "Ta", "Ta", "Ta", "Ta", "Ta", "Ta", "Ta", "Ta", "Ta", "Ta", "Ta", "Ta", "Ta", "Ta", "Ta", "Ta", "Ta", "Ta", "Ta", "Ta", "Ta", "Ta", "Ta", "Ta", "Ta", "Ta", "Ta", "Ta", "Ta", "Ta", "Ta", "Ta", "Ta", "Ta", "Ta", "Ta", "Ta", "Ta", "Ta", "Ta", "Ta", "Ta", "Ta", "Ta", "Ta", "Ta", "Ta", "Ta", "Ta", "Ta", "Ta", "Ta", "Ta", "Ta", "Ta", "Ta", "Ta", "Ta", "Ta", "Ta", "Ta", "Y", "Ta", "Ta", "Ta", "Ta", "Ta"], "cell": [[9.348517, 0.0, 0.0], [0.0, 5.481054, 0.0], [0.0, 0.0, 28.438871]], "positions": [[5.85687, 2.974976, 22.2778], [8.19334, 1.42174, 21.762101], [5.85687, 0.495088, 23.551241], [8.193492, 4.395617, 23.366686], [5.85687, 3.290186, 24.869407], [8.192953, 1.709224, 24.956536], [5.85687, 5.818895, 26.14638], [8.193667, 4.26483, 26.588691], [5.85687, 2.828757, 27.474975], [8.193677, 1.318575, 28.067345], [1.182611, 5.326283, 0.384343], [3.51967, 3.84357, 1.06518], [1.182611, 2.345088, 1.767085], [3.52032, 0.86687, 2.475406], [1.182611, 4.84316, 3.155494], [3.527339, 3.36229, 3.872037], [1.182611, 1.855557, 4.55714], [3.530055, 5.859354, 5.265579], [1.182611, 4.372503, 5.971058], [3.526351, 2.878299, 6.631729], [5.85687, -0.0374, 20.930196], [3.519384, 3.935076, 20.31179], [5.85687, 2.445757, 19.573571], [3.519526, 0.952715, 18.879725], [5.85687, -0.548998, 18.183842], [3.52581, 3.442515, 17.482147], [5.85687, 1.937579, 16.783904], [3.529945, 0.452515, 16.084647], [5.85687, 4.43229, 15.376281], [3.525996, 2.944991, 14.717266], [5.85687, 1.452751, 13.906905], [3.535426, -0.082799, 13.334754], [5.85687, 3.990873, 12.384867], [3.626401, 2.355709, 12.060992], [5.85687, 0.949678, 10.680418], [3.470251, 4.760957, 10.667947], [5.85687, 3.915107, 9.033002], [3.601691, 2.296943, 9.272524], [5.85687, 1.394141, 7.464486], [3.538906, 5.334032, 8.007341], [1.182611, 2.97325, 22.278784], [3.520399, 1.42174, 21.762101], [1.182611, 0.49599, 23.550604], [3.520247, 4.395617, 23.366686], [1.182611, 3.285598, 24.869141], [3.520787, 1.709224, 24.956536], [1.182611, 5.820569, 26.143546], [3.520072, 4.26483, 26.588691], [1.182611, 2.825751, 27.472434], [3.520063, 1.318575, 28.067345], [5.85687, 5.328933, 0.38626], [8.194069, 3.84357, 1.06518], [5.85687, 2.345495, 1.772695], [8.193419, 0.86687, 2.475406], [5.85687, 4.847597, 3.164459], [8.1864, 3.36229, 3.872037], [5.85687, 1.862038, 4.574283], [8.183684, 5.859354, 5.265579], [5.85687, 4.366649, 5.99036], [8.187388, 2.878299, 6.631729], [1.182611, -0.03943, 20.930208], [8.194356, 3.935076, 20.31179], [1.182611, 2.44511, 19.575765], [8.194213, 0.952715, 18.879725], [1.182611, -0.552551, 18.188845], [8.187929, 3.442515, 17.482147], [1.182611, 1.930239, 16.79613], [8.183795, 0.452515, 16.084647], [1.182611, 4.437371, 15.380285], [8.187743, 2.944991, 14.717266], [1.182611, 1.485186, 13.961622], [8.178313, -0.082799, 13.334754], [1.182611, 4.006156, 12.527167], [8.087339, 2.355709, 12.060992], [1.182611, 1.267129, 10.697744], [8.243488, 4.760957, 10.667947], [1.182611, 3.97122, 8.831423], [8.112048, 2.296943, 9.272524], [1.182611, 1.427657, 7.401725], [8.174833, 5.334032, 8.007341]]}}, {"cell": "clean Σ5(310) tilt boundary", "k_mesh": [3, 3, 2], "energy_eV": -1073966.1591123475, "stress_GPa": [[4.445, -0.6152, -0.0], [-0.6152, 2.4712, -0.0], [-0.0, -0.0, -0.3537]], "total_site_moment_bohr_magnetons": 0.0, "start_made_by": "relaxation in the learned potential PET-OMat", "start_angstrom": {"symbols": ["Ta", "Ta", "Ta", "Ta", "Ta", "Ta", "Ta", "Ta", "Ta", "Ta", "Ta", "Ta", "Ta", "Ta", "Ta", "Ta", "Ta", "Ta", "Ta", "Ta", "Ta", "Ta", "Ta", "Ta", "Ta", "Ta", "Ta", "Ta", "Ta", "Ta", "Ta", "Ta", "Ta", "Ta", "Ta", "Ta", "Ta", "Ta", "Ta", "Ta", "Ta", "Ta", "Ta", "Ta", "Ta", "Ta", "Ta", "Ta", "Ta", "Ta", "Ta", "Ta", "Ta", "Ta", "Ta", "Ta", "Ta", "Ta", "Ta", "Ta", "Ta", "Ta", "Ta", "Ta", "Ta", "Ta", "Ta", "Ta", "Ta", "Ta", "Ta", "Ta", "Ta", "Ta", "Ta", "Ta", "Ta", "Ta", "Ta", "Ta", "Ta", "Ta", "Ta", "Ta", "Ta", "Ta", "Ta", "Ta", "Ta", "Ta", "Ta", "Ta", "Ta", "Ta", "Ta", "Ta", "Ta", "Ta", "Ta", "Ta", "Ta", "Ta", "Ta", "Ta", "Ta", "Ta", "Ta", "Ta"], "cell": [[9.9156, 0.0, 0.0], [0.0, 10.45196, 0.0], [0.0, 0.0, 19.384134]], "positions": [[1.905677, 3.169323, 15.113275], [3.270764, 1.072866, 16.340495], [3.306898, 4.195458, 17.277204], [1.675744, 2.128927, 18.342843], [9.922451, 0.007897, 19.390489], [3.295758, 3.112848, 1.054], [1.664604, 1.046316, 2.11964], [1.700738, 4.168909, 3.056348], [3.065825, 2.072451, 4.283569], [1.079377, 0.556333, 13.975636], [4.097064, 3.685856, 12.748415], [2.480598, 1.582468, 11.811707], [2.502044, 4.741917, 10.746067], [0.833151, 2.620887, 9.698422], [2.469458, 0.499858, 8.650776], [2.490904, 3.659306, 7.585136], [0.874438, 1.555919, 6.648428], [3.892125, 4.685441, 5.421208], [3.558277, 8.395303, 15.113275], [4.923364, 6.298846, 16.340495], [4.959498, 9.421438, 17.277204], [3.328344, 7.354907, 18.342843], [1.659451, 5.233877, 19.390489], [4.948358, 8.338828, 1.054], [3.317204, 6.272296, 2.11964], [3.353338, 9.394889, 3.056348], [4.718425, 7.298431, 4.283569], [2.731977, 5.782313, 13.975636], [5.749664, 8.911836, 12.748415], [4.133198, 6.808448, 11.811707], [4.154644, 9.967897, 10.746067], [2.485751, 7.846867, 9.698422], [4.122058, 5.725838, 8.650776], [4.143504, 8.885286, 7.585136], [2.527038, 6.781899, 6.648428], [5.544725, 9.911421, 5.421208], [5.210877, 3.169323, 15.113275], [6.575964, 1.072866, 16.340495], [6.612098, 4.195458, 17.277204], [4.980944, 2.128927, 18.342843], [3.312051, 0.007897, 19.390489], [6.600958, 3.112848, 1.054], [4.969804, 1.046316, 2.11964], [5.005938, 4.168909, 3.056348], [6.371025, 2.072451, 4.283569], [4.384577, 0.556333, 13.975636], [7.402264, 3.685856, 12.748415], [5.785798, 1.582468, 11.811707], [5.807244, 4.741917, 10.746067], [4.138351, 2.620887, 9.698422], [5.774658, 0.499858, 8.650776], [5.796104, 3.659306, 7.585136], [4.179638, 1.555919, 6.648428], [7.197325, 4.685441, 5.421208], [6.863477, 8.395303, 15.113275], [8.228564, 6.298846, 16.340495], [8.264698, 9.421438, 17.277204], [6.633544, 7.354907, 18.342843], [4.964651, 5.233877, 19.390489], [8.253558, 8.338828, 1.054], [6.622404, 6.272296, 2.11964], [6.658538, 9.394889, 3.056348], [8.023625, 7.298431, 4.283569], [6.037177, 5.782313, 13.975636], [9.054864, 8.911836, 12.748415], [7.438398, 6.808448, 11.811707], [7.459844, 9.967897, 10.746067], [5.790951, 7.846867, 9.698422], [7.427258, 5.725838, 8.650776], [7.448704, 8.885286, 7.585136], [5.832238, 6.781899, 6.648428], [8.849925, 9.911421, 5.421208], [8.516077, 3.169323, 15.113275], [9.881164, 1.072866, 16.340495], [9.917298, 4.195458, 17.277204], [8.286144, 2.128927, 18.342843], [6.617251, 0.007897, 19.390489], [9.906158, 3.112848, 1.054], [8.275004, 1.046316, 2.11964], [8.311138, 4.168909, 3.056348], [9.676225, 2.072451, 4.283569], [7.689777, 0.556333, 13.975636], [0.791864, 3.685856, 12.748415], [9.090998, 1.582468, 11.811707], [9.112444, 4.741917, 10.746067], [7.443551, 2.620887, 9.698422], [9.079858, 0.499858, 8.650776], [9.101304, 3.659306, 7.585136], [7.484838, 1.555919, 6.648428], [0.586925, 4.685441, 5.421208], [0.253077, 8.395303, 15.113275], [1.618164, 6.298846, 16.340495], [1.654298, 9.421438, 17.277204], [0.023144, 7.354907, 18.342843], [8.269851, 5.233877, 19.390489], [1.643158, 8.338828, 1.054], [9.927604, 6.272296, 2.11964], [0.048138, 9.394889, 3.056348], [1.413225, 7.298431, 4.283569], [9.342377, 5.782313, 13.975636], [2.444464, 8.911836, 12.748415], [0.827998, 6.808448, 11.811707], [0.849444, 9.967897, 10.746067], [9.096151, 7.846867, 9.698422], [0.816858, 5.725838, 8.650776], [0.838304, 8.885286, 7.585136], [9.137438, 6.781899, 6.648428], [2.239525, 9.911421, 5.421208]]}, "relaxed_by_dft_angstrom": {"symbols": ["Ta", "Ta", "Ta", "Ta", "Ta", "Ta", "Ta", "Ta", "Ta", "Ta", "Ta", "Ta", "Ta", "Ta", "Ta", "Ta", "Ta", "Ta", "Ta", "Ta", "Ta", "Ta", "Ta", "Ta", "Ta", "Ta", "Ta", "Ta", "Ta", "Ta", "Ta", "Ta", "Ta", "Ta", "Ta", "Ta", "Ta", "Ta", "Ta", "Ta", "Ta", "Ta", "Ta", "Ta", "Ta", "Ta", "Ta", "Ta", "Ta", "Ta", "Ta", "Ta", "Ta", "Ta", "Ta", "Ta", "Ta", "Ta", "Ta", "Ta", "Ta", "Ta", "Ta", "Ta", "Ta", "Ta", "Ta", "Ta", "Ta", "Ta", "Ta", "Ta", "Ta", "Ta", "Ta", "Ta", "Ta", "Ta", "Ta", "Ta", "Ta", "Ta", "Ta", "Ta", "Ta", "Ta", "Ta", "Ta", "Ta", "Ta", "Ta", "Ta", "Ta", "Ta", "Ta", "Ta", "Ta", "Ta", "Ta", "Ta", "Ta", "Ta", "Ta", "Ta", "Ta", "Ta", "Ta", "Ta"], "cell": [[9.9156, 0.0, 0.0], [0.0, 10.45196, 0.0], [0.0, 0.0, 19.384134]], "positions": [[1.894236, 3.07881, 15.076923], [3.283706, 1.064273, 16.367725], [3.313852, 4.16955, 17.258926], [1.668382, 2.124021, 18.364263], [9.922451, 0.007897, 19.390489], [3.30312, 3.117753, 1.03258], [1.65765, 1.072225, 2.137918], [1.687796, 4.177501, 3.029118], [3.077266, 2.162964, 4.31992], [1.067936, 0.46582, 14.011987], [4.110006, 3.677263, 12.721185], [2.487552, 1.55656, 11.829985], [2.494682, 4.737011, 10.724647], [0.833151, 2.620887, 9.698422], [2.47682, 0.504763, 8.672196], [2.48395, 3.685215, 7.566859], [0.861496, 1.564511, 6.675658], [3.903566, 4.775954, 5.384856], [3.546836, 8.30479, 15.076923], [4.936306, 6.290253, 16.367725], [4.966452, 9.39553, 17.258926], [3.320982, 7.350001, 18.364263], [1.659451, 5.233877, 19.390489], [4.95572, 8.343733, 1.03258], [3.31025, 6.298205, 2.137918], [3.340396, 9.403481, 3.029118], [4.729866, 7.388944, 4.31992], [2.720536, 5.6918, 14.011987], [5.762606, 8.903243, 12.721185], [4.140152, 6.78254, 11.829985], [4.147282, 9.962991, 10.724647], [2.485751, 7.846867, 9.698422], [4.12942, 5.730743, 8.672196], [4.13655, 8.911195, 7.566859], [2.514096, 6.790491, 6.675658], [5.556166, 10.001934, 5.384856], [5.199436, 3.07881, 15.076923], [6.588906, 1.064273, 16.367725], [6.619052, 4.16955, 17.258926], [4.973582, 2.124021, 18.364263], [3.312051, 0.007897, 19.390489], [6.60832, 3.117753, 1.03258], [4.96285, 1.072225, 2.137918], [4.992996, 4.177501, 3.029118], [6.382466, 2.162964, 4.31992], [4.373136, 0.46582, 14.011987], [7.415206, 3.677263, 12.721185], [5.792752, 1.55656, 11.829985], [5.799882, 4.737011, 10.724647], [4.138351, 2.620887, 9.698422], [5.78202, 0.504763, 8.672196], [5.78915, 3.685215, 7.566859], [4.166696, 1.564511, 6.675658], [7.208766, 4.775954, 5.384856], [6.852036, 8.30479, 15.076923], [8.241506, 6.290253, 16.367725], [8.271652, 9.39553, 17.258926], [6.626182, 7.350001, 18.364263], [4.964651, 5.233877, 19.390489], [8.26092, 8.343733, 1.03258], [6.61545, 6.298205, 2.137918], [6.645596, 9.403481, 3.029118], [8.035066, 7.388944, 4.31992], [6.025736, 5.6918, 14.011987], [9.067806, 8.903243, 12.721185], [7.445352, 6.78254, 11.829985], [7.452482, 9.962991, 10.724647], [5.790951, 7.846867, 9.698422], [7.43462, 5.730743, 8.672196], [7.44175, 8.911195, 7.566859], [5.819296, 6.790491, 6.675658], [8.861366, 10.001934, 5.384856], [8.504636, 3.07881, 15.076923], [9.894106, 1.064273, 16.367725], [9.924252, 4.16955, 17.258926], [8.278782, 2.124021, 18.364263], [6.617251, 0.007897, 19.390489], [9.91352, 3.117753, 1.03258], [8.26805, 1.072225, 2.137918], [8.298196, 4.177501, 3.029118], [9.687666, 2.162964, 4.31992], [7.678336, 0.46582, 14.011987], [0.804806, 3.677263, 12.721185], [9.097952, 1.55656, 11.829985], [9.105082, 4.737011, 10.724647], [7.443551, 2.620887, 9.698422], [9.08722, 0.504763, 8.672196], [9.09435, 3.685215, 7.566859], [7.471896, 1.564511, 6.675658], [0.598366, 4.775954, 5.384856], [0.241636, 8.30479, 15.076923], [1.631106, 6.290253, 16.367725], [1.661252, 9.39553, 17.258926], [0.015782, 7.350001, 18.364263], [8.269851, 5.233877, 19.390489], [1.65052, 8.343733, 1.03258], [9.92065, 6.298205, 2.137918], [0.035196, 9.403481, 3.029118], [1.424666, 7.388944, 4.31992], [9.330936, 5.6918, 14.011987], [2.457406, 8.903243, 12.721185], [0.834952, 6.78254, 11.829985], [0.842082, 9.962991, 10.724647], [9.096151, 7.846867, 9.698422], [0.82422, 5.730743, 8.672196], [0.83135, 8.911195, 7.566859], [9.124496, 6.790491, 6.675658], [2.250966, 10.001934, 5.384856]]}}, {"cell": "Σ5(310) tilt boundary with one Y", "site": "in place of one Ta, 0.2 Å from site 1, with like sites only 2.94 Å apart, 15 neighbours at 2.75–3.85 Å and the next at 4.21", "energy_from_the_grain_eV": -1.56, "k_mesh": [3, 3, 2], "energy_eV": -1067881.0346385748, "stress_GPa": [[3.1369, -0.3195, -0.2272], [-0.3195, 1.0886, -0.2523], [-0.2272, -0.2523, -1.1585]], "total_site_moment_bohr_magnetons": 0.0, "start_made_by": "relaxation in the learned potential PET-OMat", "start_angstrom": {"symbols": ["Ta", "Ta", "Ta", "Ta", "Ta", "Ta", "Ta", "Ta", "Ta", "Ta", "Ta", "Ta", "Ta", "Ta", "Ta", "Ta", "Ta", "Ta", "Ta", "Ta", "Ta", "Ta", "Ta", "Ta", "Ta", "Ta", "Ta", "Ta", "Ta", "Ta", "Ta", "Ta", "Ta", "Ta", "Ta", "Ta", "Ta", "Ta", "Ta", "Ta", "Ta", "Ta", "Ta", "Ta", "Ta", "Ta", "Ta", "Ta", "Ta", "Ta", "Ta", "Ta", "Ta", "Ta", "Ta", "Ta", "Ta", "Ta", "Ta", "Ta", "Ta", "Ta", "Ta", "Ta", "Ta", "Ta", "Ta", "Ta", "Ta", "Ta", "Ta", "Ta", "Ta", "Ta", "Ta", "Ta", "Ta", "Ta", "Ta", "Ta", "Ta", "Ta", "Ta", "Ta", "Ta", "Ta", "Ta", "Ta", "Ta", "Ta", "Ta", "Ta", "Ta", "Ta", "Ta", "Ta", "Ta", "Ta", "Ta", "Y", "Ta", "Ta", "Ta", "Ta", "Ta", "Ta", "Ta", "Ta"], "cell": [[9.9156, 0.0, 0.0], [0.0, 10.45196, 0.0], [0.0, 0.0, 19.384134]], "positions": [[1.894307, 3.062034, 15.070208], [3.305255, 1.097286, 16.385791], [3.315667, 4.217745, 17.265281], [1.695007, 2.168415, 18.393082], [9.932708, 0.056527, 19.431396], [3.318331, 3.153437, 1.043858], [1.658492, 1.114096, 2.155245], [1.701441, 4.20346, 3.041873], [3.088134, 2.179177, 4.330213], [1.002232, 0.485974, 13.990176], [4.099191, 3.6189, 12.675959], [2.484544, 1.503644, 11.807048], [2.483383, 4.698777, 10.679761], [0.818812, 2.598169, 9.694202], [2.46909, 0.484488, 8.66516], [2.476788, 3.66519, 7.546999], [0.86067, 1.544458, 6.661401], [3.916066, 4.777535, 5.387532], [3.607108, 8.275968, 15.087718], [4.987536, 6.301092, 16.408556], [4.975633, 9.439231, 17.274763], [3.334322, 7.380866, 18.386732], [1.683038, 5.262689, 19.408411], [4.964475, 8.379246, 1.053265], [3.320651, 6.323679, 2.147928], [3.346981, 9.444589, 3.032376], [4.699006, 7.429281, 4.335043], [2.86617, 5.609445, 14.060321], [5.752463, 8.873751, 12.727383], [4.0983, 6.776639, 11.783026], [4.130299, 9.93622, 10.736779], [2.48209, 7.834812, 9.670717], [4.123262, 5.705015, 8.647576], [4.14346, 8.890455, 7.562232], [2.511772, 6.777938, 6.664614], [5.557674, 10.010558, 5.395505], [5.087594, 3.149227, 15.105727], [6.583986, 1.118227, 16.335195], [6.682547, 4.177416, 17.224127], [4.998661, 2.171124, 18.357604], [3.328238, 0.047883, 19.40584], [6.618289, 3.15179, 1.033133], [4.973552, 1.106747, 2.142483], [5.006694, 4.205802, 3.03257], [6.383095, 2.18392, 4.328979], [4.335168, 0.44024, 14.017326], [7.325522, 3.620006, 12.756646], [5.799696, 1.502382, 11.840965], [5.791253, 4.70707, 10.710072], [4.130395, 2.59434, 9.685926], [5.777593, 0.487586, 8.675952], [5.787546, 3.668422, 7.559537], [4.165689, 1.555507, 6.680679], [7.255061, 4.755456, 5.402809], [6.82523, 8.291658, 15.124096], [8.288849, 6.386481, 16.556154], [8.241415, 9.440666, 17.309869], [6.621666, 7.392612, 18.42828], [4.983455, 5.256937, 19.405668], [8.27134, 8.385963, 1.075417], [6.618126, 6.33237, 2.154045], [6.653417, 9.433381, 3.049208], [8.044074, 7.406175, 4.328175], [5.823402, 5.747468, 13.918848], [9.086307, 8.845011, 12.680238], [7.385126, 6.761741, 11.753422], [7.43898, 9.935352, 10.713265], [5.776615, 7.835793, 9.672505], [7.425019, 5.706288, 8.658439], [7.437249, 8.898422, 7.554679], [5.822652, 6.769512, 6.655494], [8.860453, 10.014855, 5.394431], [8.619463, 2.840504, 15.043388], [9.938251, 1.045754, 16.430657], [9.962559, 4.194765, 17.251103], [8.27732, 2.158718, 18.376639], [6.625528, 0.054096, 19.413891], [9.931241, 3.153372, 1.041914], [8.274146, 1.107243, 2.152016], [8.304202, 4.214273, 3.020886], [9.647387, 2.215651, 4.343601], [7.771814, 0.3244, 14.053095], [0.830991, 3.605024, 12.652114], [9.071987, 1.530656, 11.831111], [9.061383, 4.699403, 10.730844], [7.434781, 2.591742, 9.702347], [9.084836, 0.489901, 8.66506], [9.097732, 3.65905, 7.559767], [7.466118, 1.556931, 6.679155], [0.597877, 4.786457, 5.390766], [0.109758, 8.473776, 15.199843], [1.684468, 6.374795, 16.396827], [1.70005, 9.415088, 17.29108], [0.046626, 7.400375, 18.416467], [8.290213, 5.261336, 19.392895], [1.658775, 8.379271, 1.056881], [9.932784, 6.32633, 2.152678], [0.047896, 9.438377, 3.049797], [1.431383, 7.408118, 4.323911], [9.292837, 5.660119, 14.088135], [2.390255, 8.846391, 12.765122], [0.870092, 6.739411, 11.709422], [0.844157, 9.928883, 10.717437], [9.083138, 7.831506, 9.675135], [0.813993, 5.70945, 8.661437], [0.825365, 8.900137, 7.551715], [9.121881, 6.781054, 6.672563], [2.299347, 9.984166, 5.410191]]}, "relaxed_by_dft_angstrom": {"symbols": ["Ta", "Ta", "Ta", "Ta", "Ta", "Ta", "Ta", "Ta", "Ta", "Ta", "Ta", "Ta", "Ta", "Ta", "Ta", "Ta", "Ta", "Ta", "Ta", "Ta", "Ta", "Ta", "Ta", "Ta", "Ta", "Ta", "Ta", "Ta", "Ta", "Ta", "Ta", "Ta", "Ta", "Ta", "Ta", "Ta", "Ta", "Ta", "Ta", "Ta", "Ta", "Ta", "Ta", "Ta", "Ta", "Ta", "Ta", "Ta", "Ta", "Ta", "Ta", "Ta", "Ta", "Ta", "Ta", "Ta", "Ta", "Ta", "Ta", "Ta", "Ta", "Ta", "Ta", "Ta", "Ta", "Ta", "Ta", "Ta", "Ta", "Ta", "Ta", "Ta", "Ta", "Ta", "Ta", "Ta", "Ta", "Ta", "Ta", "Ta", "Ta", "Ta", "Ta", "Ta", "Ta", "Ta", "Ta", "Ta", "Ta", "Ta", "Ta", "Ta", "Ta", "Ta", "Ta", "Ta", "Ta", "Ta", "Ta", "Y", "Ta", "Ta", "Ta", "Ta", "Ta", "Ta", "Ta", "Ta"], "cell": [[9.9156, 0.0, 0.0], [0.0, 10.45196, 0.0], [0.0, 0.0, 19.384134]], "positions": [[1.904741, 3.078241, 15.102203], [3.354891, 1.115983, 16.412818], [3.331881, 4.247558, 17.282689], [1.729715, 2.185057, 18.392984], [9.9671, 0.077259, 19.43129], [3.338802, 3.167109, 1.055604], [1.700622, 1.128389, 2.151676], [1.76286, 4.202783, 3.109846], [3.244992, 2.102457, 4.270587], [0.932453, 0.537406, 13.931798], [4.06881, 3.589186, 12.668651], [2.431028, 1.503865, 11.779614], [2.444781, 4.683808, 10.673682], [0.779963, 2.586356, 9.68046], [2.427674, 0.457385, 8.671169], [2.417992, 3.670963, 7.520806], [0.82708, 1.526314, 6.67717], [3.994131, 4.727506, 5.394197], [3.679154, 8.255671, 15.085814], [5.039172, 6.289467, 16.410078], [5.018897, 9.45434, 17.280845], [3.373453, 7.398704, 18.368683], [1.728749, 5.279717, 19.410814], [5.012274, 8.392457, 1.07644], [3.334883, 6.34118, 2.162412], [3.369756, 9.459605, 3.043074], [4.732749, 7.423364, 4.324202], [2.853899, 5.630959, 14.018387], [5.713906, 8.8663, 12.766396], [4.056798, 6.785717, 11.765216], [4.087925, 9.916101, 10.752576], [2.443676, 7.809739, 9.670409], [4.08198, 5.679907, 8.637481], [4.107194, 8.862976, 7.571193], [2.506909, 6.746973, 6.63156], [5.434122, 10.065162, 5.386439], [5.053667, 3.178741, 15.11796], [6.584662, 1.132372, 16.312976], [6.743458, 4.198114, 17.180383], [5.042053, 2.19256, 18.349106], [3.366836, 0.061646, 19.4012], [6.659048, 3.1715, 1.018206], [5.036935, 1.087063, 2.115166], [5.038223, 4.2335, 3.003287], [6.33068, 2.201026, 4.320802], [4.22202, 0.464569, 13.987016], [7.226385, 3.541681, 12.823633], [5.765753, 1.465287, 11.842202], [5.764947, 4.685212, 10.730739], [4.095761, 2.576969, 9.680412], [5.75182, 0.464923, 8.667858], [5.785503, 3.637379, 7.574355], [4.111233, 1.574474, 6.713757], [7.252245, 4.743157, 5.415458], [6.877751, 8.307852, 15.137567], [8.360644, 6.442972, 16.599119], [8.254743, 9.471372, 17.338928], [6.656737, 7.417118, 18.434857], [5.017477, 5.279835, 19.395907], [8.288055, 8.403506, 1.096318], [6.662705, 6.343012, 2.147656], [6.721542, 9.435868, 3.121822], [8.203889, 7.325664, 4.277513], [5.744698, 5.783301, 13.863638], [9.045692, 8.825615, 12.669986], [7.320583, 6.775363, 11.743847], [7.396415, 9.913586, 10.707785], [5.72904, 7.82432, 9.668224], [7.38092, 5.678727, 8.675372], [7.375932, 8.903705, 7.530268], [5.793284, 6.749136, 6.669838], [8.948226, 9.961635, 5.404648], [8.720457, 2.833251, 15.039299], [9.965238, 1.021374, 16.434161], [10.005354, 4.209231, 17.275254], [8.305368, 2.17772, 18.366613], [6.661096, 0.070752, 19.417902], [9.975068, 3.167301, 1.055181], [8.286755, 1.129216, 2.163888], [8.324767, 4.228383, 3.027669], [9.670819, 2.210862, 4.336194], [7.798447, 0.347769, 14.035803], [0.834835, 3.598939, 12.675077], [9.033365, 1.537751, 11.809985], [9.028583, 4.669403, 10.755201], [7.399181, 2.563559, 9.705516], [9.039291, 0.46313, 8.653724], [9.062046, 3.631627, 7.571542], [7.45945, 1.525372, 6.64523], [0.46212, 4.846777, 5.376574], [0.118979, 8.531143, 15.186585], [1.687908, 6.392186, 16.367929], [1.75302, 9.428069, 17.279448], [0.10348, 7.428431, 18.423723], [8.326952, 5.274412, 19.389931], [1.706989, 8.403635, 1.043624], [10.002023, 6.305839, 2.126558], [0.077324, 9.465274, 3.020151], [1.369515, 7.431465, 4.32221], [9.172143, 5.68491, 14.078655], [2.326637, 8.816996, 12.816893], [0.833681, 6.711491, 11.72742], [0.811211, 9.908756, 10.726052], [9.044243, 7.807947, 9.677467], [0.792802, 5.687615, 8.658814], [0.821812, 8.867516, 7.564423], [9.060782, 6.796363, 6.720869], [2.292632, 9.977951, 5.423184]]}}, {"cell": "Σ5(310) tilt boundary with one Y", "site": "in place of one Ta, 0.5 Å from site 2, 13 neighbours at 2.67–3.65 Å and the next at 3.97", "energy_from_the_grain_eV": -1.229, "k_mesh": [3, 3, 2], "energy_eV": -1067880.710519864, "stress_GPa": [[2.7628, -0.2216, 0.0459], [-0.2216, 1.4929, -0.1229], [0.0459, -0.1229, -0.985]], "total_site_moment_bohr_magnetons": 0.0, "start_made_by": "relaxation in the learned potential PET-OMat", "start_angstrom": {"symbols": ["Ta", "Ta", "Ta", "Ta", "Ta", "Ta", "Ta", "Ta", "Ta", "Ta", "Ta", "Ta", "Ta", "Ta", "Ta", "Ta", "Y", "Ta", "Ta", "Ta", "Ta", "Ta", "Ta", "Ta", "Ta", "Ta", "Ta", "Ta", "Ta", "Ta", "Ta", "Ta", "Ta", "Ta", "Ta", "Ta", "Ta", "Ta", "Ta", "Ta", "Ta", "Ta", "Ta", "Ta", "Ta", "Ta", "Ta", "Ta", "Ta", "Ta", "Ta", "Ta", "Ta", "Ta", "Ta", "Ta", "Ta", "Ta", "Ta", "Ta", "Ta", "Ta", "Ta", "Ta", "Ta", "Ta", "Ta", "Ta", "Ta", "Ta", "Ta", "Ta", "Ta", "Ta", "Ta", "Ta", "Ta", "Ta", "Ta", "Ta", "Ta", "Ta", "Ta", "Ta", "Ta", "Ta", "Ta", "Ta", "Ta", "Ta", "Ta", "Ta", "Ta", "Ta", "Ta", "Ta", "Ta", "Ta", "Ta", "Ta", "Ta", "Ta", "Ta", "Ta", "Ta", "Ta", "Ta", "Ta"], "cell": [[9.9156, 0.0, 0.0], [0.0, 10.45196, 0.0], [0.0, 0.0, 19.384134]], "positions": [[1.889772, 3.084256, 15.093508], [3.270736, 1.056236, 16.372022], [3.300191, 4.161036, 17.270666], [1.656796, 2.111046, 18.375185], [9.919599, 0.001338, 19.398163], [3.280592, 3.094863, 1.054849], [1.612259, 1.083432, 2.186859], [1.685871, 4.073163, 3.133726], [3.461661, 2.001233, 4.157243], [1.064236, 0.483989, 14.021792], [4.109892, 3.686948, 12.748029], [2.491898, 1.569562, 11.844839], [2.496346, 4.746545, 10.746261], [0.835959, 2.639546, 9.722158], [2.51257, 0.501281, 8.711481], [2.502692, 3.771762, 7.675643], [1.023116, 1.662225, 6.322097], [3.82872, 4.719986, 5.383751], [3.546502, 8.301711, 15.079416], [4.921877, 6.281255, 16.367732], [4.9574, 9.382955, 17.24662], [3.307765, 7.331404, 18.363722], [1.644911, 5.216254, 19.39969], [4.948026, 8.31546, 1.000606], [3.290869, 6.248821, 2.144146], [3.34005, 9.38913, 2.975224], [4.677505, 7.370954, 4.341145], [2.709009, 5.701429, 14.024345], [5.772996, 8.917544, 12.742562], [4.143789, 6.794516, 11.867236], [4.157175, 9.972225, 10.759226], [2.485994, 7.863939, 9.73031], [4.149737, 5.758303, 8.723812], [4.193075, 8.891988, 7.633687], [2.523425, 6.801835, 6.711594], [5.590409, 9.970346, 5.390994], [5.196865, 3.073502, 15.08785], [6.584212, 1.05498, 16.359718], [6.610564, 4.163731, 17.253118], [4.95879, 2.116386, 18.346879], [3.283986, -0.012351, 19.376291], [6.58139, 3.119073, 0.981512], [5.003521, 1.030136, 2.044705], [4.995218, 4.176468, 3.03782], [6.437879, 2.113154, 4.278632], [4.366404, 0.471838, 14.023852], [7.423754, 3.686905, 12.741281], [5.804042, 1.569489, 11.862164], [5.80435, 4.74867, 10.762053], [4.153522, 2.625979, 9.739094], [5.803498, 0.522379, 8.722738], [5.768772, 3.726625, 7.608358], [4.197973, 1.573703, 6.724914], [7.235345, 4.765277, 5.407038], [6.867286, 8.293494, 15.078514], [8.236259, 6.281238, 16.379868], [8.270056, 9.387897, 17.255865], [6.616039, 7.340437, 18.358097], [4.939027, 5.220349, 19.383525], [8.271395, 8.334218, 1.035928], [6.570547, 6.314362, 2.12606], [6.6286, 9.358028, 3.000192], [8.064775, 7.386132, 4.315067], [6.029108, 5.691976, 14.02724], [9.078857, 8.916602, 12.730075], [7.452525, 6.796881, 11.858019], [7.463247, 9.979164, 10.746935], [5.803516, 7.849209, 9.736931], [7.429543, 5.758202, 8.70472], [7.460224, 8.944507, 7.60774], [5.833504, 6.786169, 6.684381], [8.630926, 10.069287, 5.299802], [8.511303, 3.077897, 15.085891], [9.88975, 1.058277, 16.374129], [9.921036, 4.159965, 17.272006], [8.273264, 2.118354, 18.355718], [6.611107, -0.015053, 19.352464], [9.919631, 3.110721, 1.046343], [8.252867, 1.035998, 2.086248], [8.209724, 4.257106, 2.956302], [9.359893, 2.32878, 4.243056], [7.697316, 0.46747, 14.023196], [0.806158, 3.689786, 12.74779], [9.109896, 1.571356, 11.839528], [9.111747, 4.753173, 10.745134], [7.457977, 2.636575, 9.723734], [9.11084, 0.538193, 8.686263], [9.074439, 3.755055, 7.614633], [7.4456, 1.621243, 6.729507], [0.416906, 4.930661, 5.351501], [0.241671, 8.310495, 15.083261], [1.620673, 6.283217, 16.376623], [1.65359, 9.384808, 17.268244], [0.007926, 7.339901, 18.377817], [8.262772, 5.227836, 19.382174], [1.622326, 8.328018, 1.044018], [9.940645, 6.282983, 2.1492], [0.042218, 9.400727, 3.085331], [1.502364, 7.34123, 4.297664], [9.323219, 5.706166, 14.025017], [2.457165, 8.918178, 12.739578], [0.839856, 6.798027, 11.854616], [0.854217, 9.984424, 10.724547], [9.112931, 7.881187, 9.713084], [0.818602, 5.770377, 8.715764], [0.840515, 8.972015, 7.552107], [9.116079, 6.85779, 6.724403], [2.583815, 9.775592, 5.451386]]}, "relaxed_by_dft_angstrom": {"symbols": ["Ta", "Ta", "Ta", "Ta", "Ta", "Ta", "Ta", "Ta", "Ta", "Ta", "Ta", "Ta", "Ta", "Ta", "Ta", "Ta", "Y", "Ta", "Ta", "Ta", "Ta", "Ta", "Ta", "Ta", "Ta", "Ta", "Ta", "Ta", "Ta", "Ta", "Ta", "Ta", "Ta", "Ta", "Ta", "Ta", "Ta", "Ta", "Ta", "Ta", "Ta", "Ta", "Ta", "Ta", "Ta", "Ta", "Ta", "Ta", "Ta", "Ta", "Ta", "Ta", "Ta", "Ta", "Ta", "Ta", "Ta", "Ta", "Ta", "Ta", "Ta", "Ta", "Ta", "Ta", "Ta", "Ta", "Ta", "Ta", "Ta", "Ta", "Ta", "Ta", "Ta", "Ta", "Ta", "Ta", "Ta", "Ta", "Ta", "Ta", "Ta", "Ta", "Ta", "Ta", "Ta", "Ta", "Ta", "Ta", "Ta", "Ta", "Ta", "Ta", "Ta", "Ta", "Ta", "Ta", "Ta", "Ta", "Ta", "Ta", "Ta", "Ta", "Ta", "Ta", "Ta", "Ta", "Ta", "Ta"], "cell": [[9.9156, 0.0, 0.0], [0.0, 10.45196, 0.0], [0.0, 0.0, 19.384134]], "positions": [[1.991724, 3.034302, 15.080282], [3.283417, 1.034851, 16.41286], [3.281831, 4.194724, 17.286129], [1.649432, 2.120599, 18.382051], [9.928635, 0.015634, 19.416928], [3.281526, 3.101265, 1.073785], [1.607754, 1.104489, 2.228208], [1.705428, 4.087377, 3.151125], [3.511015, 1.981676, 4.160384], [1.107507, 0.472831, 14.010874], [4.122248, 3.672811, 12.725232], [2.456522, 1.596989, 11.813991], [2.484348, 4.753542, 10.75633], [0.831283, 2.643527, 9.713836], [2.493662, 0.479639, 8.682355], [2.480264, 3.750186, 7.655881], [1.044065, 1.641515, 6.212817], [3.77314, 4.706542, 5.379584], [3.475859, 8.33564, 15.095709], [4.912539, 6.297978, 16.342921], [4.986725, 9.379144, 17.23331], [3.306609, 7.349287, 18.348622], [1.655241, 5.213662, 19.396624], [4.95583, 8.327033, 1.005744], [3.306089, 6.240556, 2.106509], [3.336007, 9.413411, 2.985038], [4.650433, 7.34162, 4.292684], [2.777255, 5.660002, 14.04573], [5.752118, 8.948282, 12.795656], [4.156298, 6.80295, 11.876519], [4.171193, 9.980775, 10.771047], [2.49206, 7.85897, 9.728982], [4.14421, 5.752478, 8.708115], [4.209068, 8.859761, 7.662036], [2.523799, 6.807953, 6.718264], [5.584861, 9.92696, 5.427607], [5.098925, 3.135234, 15.129463], [6.565521, 1.079561, 16.333767], [6.588715, 4.175675, 17.262357], [4.967927, 2.132816, 18.353963], [3.290094, -0.002257, 19.388772], [6.586323, 3.120025, 0.996253], [5.022513, 1.01799, 2.035385], [5.025284, 4.206588, 3.047329], [6.460242, 2.066575, 4.218978], [4.242306, 0.545471, 13.991325], [7.424794, 3.685224, 12.718408], [5.810365, 1.563642, 11.867757], [5.802865, 4.75512, 10.749826], [4.139166, 2.630199, 9.728275], [5.800147, 0.51245, 8.731982], [5.744592, 3.73655, 7.608859], [4.212783, 1.578261, 6.73954], [7.261006, 4.728891, 5.421989], [6.974694, 8.247991, 15.070851], [8.250481, 6.263352, 16.421167], [8.254553, 9.422256, 17.277699], [6.614504, 7.351197, 18.361466], [4.944397, 5.232246, 19.383186], [8.288428, 8.345974, 1.06267], [6.58099, 6.337684, 2.117998], [6.626899, 9.349194, 3.018981], [8.1415, 7.335202, 4.279129], [6.069, 5.680373, 14.025555], [9.100936, 8.901663, 12.706665], [7.423852, 6.830026, 11.841248], [7.462498, 9.992206, 10.752684], [5.805001, 7.854954, 9.745722], [7.417067, 5.760237, 8.693151], [7.463538, 8.931041, 7.633281], [5.858544, 6.798011, 6.641317], [8.523632, 10.048241, 5.307945], [8.447046, 3.105544, 15.097099], [9.879473, 1.066553, 16.346345], [9.947299, 4.15229, 17.255137], [8.279111, 2.126742, 18.343714], [6.624889, -0.007942, 19.357825], [9.926787, 3.118091, 1.049579], [8.265768, 1.01358, 2.084199], [8.219228, 4.288332, 2.951832], [9.274408, 2.297322, 4.243892], [7.768912, 0.427034, 14.038549], [0.775127, 3.715655, 12.797402], [9.120349, 1.582559, 11.839467], [9.120002, 4.758838, 10.7536], [7.459931, 2.63385, 9.719872], [9.120194, 0.540762, 8.639794], [9.077355, 3.72196, 7.627541], [7.379326, 1.649049, 6.723961], [0.384947, 4.884179, 5.364529], [0.160252, 8.370844, 15.122065], [1.602239, 6.310266, 16.352584], [1.632393, 9.403459, 17.289414], [0.023999, 7.35248, 18.392896], [8.268351, 5.23005, 19.383147], [1.621974, 8.346861, 1.073542], [9.974991, 6.274542, 2.129278], [0.086239, 9.416504, 3.155449], [1.575942, 7.249271, 4.259004], [9.212581, 5.773295, 14.003187], [2.462754, 8.915466, 12.71412], [0.852454, 6.784991, 11.86254], [0.853473, 9.991212, 10.7054], [9.120086, 7.882172, 9.710709], [0.821157, 5.750477, 8.724631], [0.843759, 8.941779, 7.524993], [9.085889, 6.831044, 6.743183], [2.636217, 9.713207, 5.476401]]}}, {"cell": "clean Σ5(210) tilt boundary", "k_mesh": [3, 5, 2], "energy_eV": -835308.8032134116, "stress_GPa": [[0.7953, 0.0157, -0.1755], [0.0157, 1.0416, 0.3076], [-0.1755, 0.3076, 0.9779]], "total_site_moment_bohr_magnetons": 0.0, "start_made_by": "relaxation in the learned potential PET-OMat", "start_angstrom": {"symbols": ["Ta", "Ta", "Ta", "Ta", "Ta", "Ta", "Ta", "Ta", "Ta", "Ta", "Ta", "Ta", "Ta", "Ta", "Ta", "Ta", "Ta", "Ta", "Ta", "Ta", "Ta", "Ta", "Ta", "Ta", "Ta", "Ta", "Ta", "Ta", "Ta", "Ta", "Ta", "Ta", "Ta", "Ta", "Ta", "Ta", "Ta", "Ta", "Ta", "Ta", "Ta", "Ta", "Ta", "Ta", "Ta", "Ta", "Ta", "Ta", "Ta", "Ta", "Ta", "Ta", "Ta", "Ta", "Ta", "Ta", "Ta", "Ta", "Ta", "Ta", "Ta", "Ta", "Ta", "Ta", "Ta", "Ta", "Ta", "Ta", "Ta", "Ta", "Ta", "Ta", "Ta", "Ta", "Ta", "Ta", "Ta", "Ta", "Ta", "Ta", "Ta", "Ta", "Ta", "Ta"], "cell": [[9.9156, 0.0, 0.0], [0.0, 7.390652, -0.0], [-0.110173, -1.354953, 21.16825]], "positions": [[2.331821, 5.720113, 16.46456], [0.707757, 3.437848, 17.27122], [2.367544, 1.198331, 17.72173], [0.707716, -0.966713, 18.577754], [2.358245, 4.180233, 19.387665], [0.709623, 1.94522, 20.054784], [2.362654, -0.242961, 20.779695], [0.817582, 6.259807, 0.418793], [2.470614, 4.071626, 1.143704], [0.821991, 1.836613, 1.810823], [2.47252, 6.983559, 2.620734], [0.812692, 4.818515, 3.476759], [2.47248, 2.578999, 3.927269], [0.848415, 0.296733, 4.733928], [2.388651, 2.924441, 15.149951], [0.732901, 0.554519, 15.19056], [2.448808, 5.698879, 13.828199], [0.764346, 3.420771, 13.027837], [2.407358, 1.151519, 12.613244], [0.765947, 6.351472, 11.695096], [2.420421, 4.150055, 10.894097], [0.759815, 1.866792, 10.304392], [2.41429, -0.334626, 9.503392], [0.772878, 4.865328, 8.585244], [2.41589, 2.596075, 8.170651], [0.731429, 0.317967, 7.370289], [2.447335, 5.462327, 6.007928], [0.791585, 3.092405, 6.048538], [5.637021, 5.720113, 16.46456], [4.012957, 3.437848, 17.27122], [5.672744, 1.198331, 17.72173], [4.012916, -0.966713, 18.577754], [5.663445, 4.180233, 19.387665], [4.014823, 1.94522, 20.054784], [5.667854, -0.242961, 20.779695], [4.122782, 6.259807, 0.418793], [5.775814, 4.071626, 1.143704], [4.127191, 1.836613, 1.810823], [5.77772, 6.983559, 2.620734], [4.117892, 4.818515, 3.476759], [5.77768, 2.578999, 3.927269], [4.153615, 0.296733, 4.733928], [5.693851, 2.924441, 15.149951], [4.038101, 0.554519, 15.19056], [5.754008, 5.698879, 13.828199], [4.069546, 3.420771, 13.027837], [5.712558, 1.151519, 12.613244], [4.071147, 6.351472, 11.695096], [5.725621, 4.150055, 10.894097], [4.065015, 1.866792, 10.304392], [5.71949, -0.334626, 9.503392], [4.078078, 4.865328, 8.585244], [5.72109, 2.596075, 8.170651], [4.036629, 0.317967, 7.370289], [5.752535, 5.462327, 6.007928], [4.096785, 3.092405, 6.048538], [8.942221, 5.720113, 16.46456], [7.318157, 3.437848, 17.27122], [8.977944, 1.198331, 17.72173], [7.318116, -0.966713, 18.577754], [8.968645, 4.180233, 19.387665], [7.320023, 1.94522, 20.054784], [8.973054, -0.242961, 20.779695], [7.427982, 6.259807, 0.418793], [9.081014, 4.071626, 1.143704], [7.432391, 1.836613, 1.810823], [9.08292, 6.983559, 2.620734], [7.423092, 4.818515, 3.476759], [9.08288, 2.578999, 3.927269], [7.458815, 0.296733, 4.733928], [8.999051, 2.924441, 15.149951], [7.343301, 0.554519, 15.19056], [9.059208, 5.698879, 13.828199], [7.374746, 3.420771, 13.027837], [9.017758, 1.151519, 12.613244], [7.376347, 6.351472, 11.695096], [9.030821, 4.150055, 10.894097], [7.370215, 1.866792, 10.304392], [9.02469, -0.334626, 9.503392], [7.383278, 4.865328, 8.585244], [9.02629, 2.596075, 8.170651], [7.341829, 0.317967, 7.370289], [9.057735, 5.462327, 6.007928], [7.401985, 3.092405, 6.048538]]}, "relaxed_by_dft_angstrom": {"symbols": ["Ta", "Ta", "Ta", "Ta", "Ta", "Ta", "Ta", "Ta", "Ta", "Ta", "Ta", "Ta", "Ta", "Ta", "Ta", "Ta", "Ta", "Ta", "Ta", "Ta", "Ta", "Ta", "Ta", "Ta", "Ta", "Ta", "Ta", "Ta", "Ta", "Ta", "Ta", "Ta", "Ta", "Ta", "Ta", "Ta", "Ta", "Ta", "Ta", "Ta", "Ta", "Ta", "Ta", "Ta", "Ta", "Ta", "Ta", "Ta", "Ta", "Ta", "Ta", "Ta", "Ta", "Ta", "Ta", "Ta", "Ta", "Ta", "Ta", "Ta", "Ta", "Ta", "Ta", "Ta", "Ta", "Ta", "Ta", "Ta", "Ta", "Ta", "Ta", "Ta", "Ta", "Ta", "Ta", "Ta", "Ta", "Ta", "Ta", "Ta", "Ta", "Ta", "Ta", "Ta"], "cell": [[9.9156, 0.0, 0.0], [0.0, 7.390652, 0.0], [-0.110173, -1.354953, 21.16825]], "positions": [[2.364726, 5.75536, 16.463257], [0.719216, 3.47511, 17.212908], [2.372584, 1.212873, 17.732911], [0.716067, -0.950375, 18.573926], [2.365039, 4.183487, 19.363281], [0.711628, 1.952813, 20.061091], [2.363083, -0.239271, 20.784407], [0.817154, 6.256117, 0.414081], [2.468608, 4.064034, 1.137398], [0.815198, 1.833359, 1.835207], [2.464169, 6.967221, 2.624562], [0.807653, 4.803973, 3.465577], [2.461021, 2.541736, 3.985581], [0.815511, 0.261486, 4.735232], [2.391079, 2.833322, 15.153283], [0.73687, 0.506057, 15.173899], [2.424393, 5.732761, 13.83112], [0.758031, 3.450797, 13.090516], [2.407962, 1.176406, 12.5863], [0.762352, 6.370511, 11.702015], [2.417459, 4.134384, 10.928939], [0.762777, 1.882463, 10.269549], [2.417885, -0.353665, 9.496474], [0.772275, 4.84044, 8.612188], [2.422205, 2.56605, 8.107973], [0.755844, 0.284086, 7.367368], [2.443366, 5.51079, 6.024589], [0.789157, 3.183525, 6.045205], [5.669926, 5.75536, 16.463257], [4.024416, 3.47511, 17.212908], [5.677784, 1.212873, 17.732911], [4.021267, -0.950375, 18.573926], [5.670239, 4.183487, 19.363281], [4.016828, 1.952813, 20.061091], [5.668283, -0.239271, 20.784407], [4.122354, 6.256117, 0.414081], [5.773808, 4.064034, 1.137398], [4.120398, 1.833359, 1.835207], [5.769369, 6.967221, 2.624562], [4.112853, 4.803973, 3.465577], [5.766221, 2.541736, 3.985581], [4.120711, 0.261486, 4.735232], [5.696279, 2.833322, 15.153283], [4.04207, 0.506057, 15.173899], [5.729593, 5.732761, 13.83112], [4.063231, 3.450797, 13.090516], [5.713162, 1.176406, 12.5863], [4.067552, 6.370511, 11.702015], [5.722659, 4.134384, 10.928939], [4.067977, 1.882463, 10.269549], [5.723085, -0.353665, 9.496474], [4.077475, 4.84044, 8.612188], [5.727405, 2.56605, 8.107973], [4.061044, 0.284086, 7.367368], [5.748566, 5.51079, 6.024589], [4.094357, 3.183525, 6.045205], [8.975126, 5.75536, 16.463257], [7.329616, 3.47511, 17.212908], [8.982984, 1.212873, 17.732911], [7.326467, -0.950375, 18.573926], [8.975439, 4.183487, 19.363281], [7.322028, 1.952813, 20.061091], [8.973483, -0.239271, 20.784407], [7.427554, 6.256117, 0.414081], [9.079008, 4.064034, 1.137398], [7.425598, 1.833359, 1.835207], [9.074569, 6.967221, 2.624562], [7.418053, 4.803973, 3.465577], [9.071421, 2.541736, 3.985581], [7.425911, 0.261486, 4.735232], [9.001479, 2.833322, 15.153283], [7.34727, 0.506057, 15.173899], [9.034793, 5.732761, 13.83112], [7.368431, 3.450797, 13.090516], [9.018362, 1.176406, 12.5863], [7.372752, 6.370511, 11.702015], [9.027859, 4.134384, 10.928939], [7.373177, 1.882463, 10.269549], [9.028285, -0.353665, 9.496474], [7.382675, 4.84044, 8.612188], [9.032605, 2.56605, 8.107973], [7.366244, 0.284086, 7.367368], [9.053766, 5.51079, 6.024589], [7.399557, 3.183525, 6.045205]]}}, {"cell": "Σ5(210) tilt boundary with one Y", "site": "in place of one Ta, 0.7 Å from site 3, with like sites only 2.63 Å apart, 14 neighbours at 2.76–3.65 Å and the next at 3.97", "energy_from_the_grain_eV": -1.564, "k_mesh": [3, 5, 2], "energy_eV": -829223.6361526123, "stress_GPa": [[0.4494, 0.017, -0.1935], [0.017, -0.5806, -0.489], [-0.1935, -0.489, -0.7724]], "total_site_moment_bohr_magnetons": 0.0, "start_made_by": "relaxation in the learned potential PET-OMat", "start_angstrom": {"symbols": ["Ta", "Ta", "Ta", "Ta", "Ta", "Ta", "Ta", "Ta", "Ta", "Ta", "Ta", "Ta", "Ta", "Ta", "Ta", "Ta", "Ta", "Ta", "Ta", "Ta", "Ta", "Ta", "Ta", "Ta", "Ta", "Y", "Ta", "Ta", "Ta", "Ta", "Ta", "Ta", "Ta", "Ta", "Ta", "Ta", "Ta", "Ta", "Ta", "Ta", "Ta", "Ta", "Ta", "Ta", "Ta", "Ta", "Ta", "Ta", "Ta", "Ta", "Ta", "Ta", "Ta", "Ta", "Ta", "Ta", "Ta", "Ta", "Ta", "Ta", "Ta", "Ta", "Ta", "Ta", "Ta", "Ta", "Ta", "Ta", "Ta", "Ta", "Ta", "Ta", "Ta", "Ta", "Ta", "Ta", "Ta", "Ta", "Ta", "Ta", "Ta", "Ta", "Ta", "Ta"], "cell": [[9.9156, 0.0, 0.0], [0.0, 7.390652, 0.0], [-0.110173, -1.354953, 21.16825]], "positions": [[2.346177, 5.746263, 16.484378], [0.715824, 3.444423, 17.21746], [2.371725, 1.173338, 17.728946], [0.708035, -1.000465, 18.590538], [2.356742, 4.122658, 19.361211], [0.704372, 1.884023, 20.05273], [2.356741, -0.303046, 20.784276], [0.807469, 6.170471, 0.376749], [2.465995, 3.972737, 1.114707], [0.80199, 1.751185, 1.835166], [2.484622, 6.869756, 2.559663], [0.800148, 4.705557, 3.400512], [2.427882, 2.449345, 4.020939], [0.77714, 0.140323, 4.478952], [2.400802, 2.843739, 15.17168], [0.74684, 0.520528, 15.131204], [2.433702, 5.769961, 13.868697], [0.774129, 3.519118, 13.124178], [2.421993, 1.252432, 12.60876], [0.777989, 6.467532, 11.75806], [2.437276, 4.250244, 10.954295], [0.784895, 1.999421, 10.321896], [2.444415, -0.232013, 9.586778], [0.786638, 4.953522, 8.67281], [2.465388, 2.682331, 8.191196], [0.797683, 0.396762, 7.166713], [2.529686, 5.474323, 5.86356], [0.792731, 3.414966, 6.07561], [5.651177, 5.745914, 16.485528], [4.021135, 3.445642, 17.222984], [5.676457, 1.174137, 17.729199], [4.015071, -1.000118, 18.595602], [5.662191, 4.123487, 19.364866], [4.012464, 1.886752, 20.05502], [5.659235, -0.302496, 20.797827], [4.121696, 6.182374, 0.400832], [5.763975, 3.97774, 1.135232], [4.109213, 1.760905, 1.847612], [5.755807, 6.882293, 2.628601], [4.114773, 4.698033, 3.444835], [5.752686, 2.447321, 4.020959], [4.075948, 0.192054, 4.746806], [5.703249, 2.843484, 15.172564], [4.051647, 0.515788, 15.12781], [5.743357, 5.771049, 13.868072], [4.079053, 3.521825, 13.119403], [5.729801, 1.256843, 12.611731], [4.081924, 6.466505, 11.779701], [5.739362, 4.248089, 10.954941], [4.091754, 1.993142, 10.322098], [5.743557, -0.240552, 9.603878], [4.084378, 4.975925, 8.61006], [5.750317, 2.685025, 8.157214], [4.196054, 0.339244, 7.440847], [5.75215, 5.45002, 5.913972], [4.077322, 3.12502, 6.078272], [8.955856, 5.74568, 16.484309], [7.326305, 3.445575, 17.22275], [8.981332, 1.173201, 17.728764], [7.3167, -1.000135, 18.595439], [8.967107, 4.122631, 19.361192], [7.311731, 1.886601, 20.054957], [8.961985, -0.303207, 20.784215], [7.409372, 6.182125, 0.4011], [9.062345, 3.972188, 1.114695], [7.409454, 1.760512, 1.847329], [9.028511, 6.870098, 2.560311], [7.400453, 4.697592, 3.44404], [9.075927, 2.44706, 4.02016], [7.39539, 0.190888, 4.745171], [9.004996, 2.843651, 15.171271], [7.357996, 0.515728, 15.128149], [9.054735, 5.770134, 13.868573], [7.385336, 3.522106, 13.118495], [9.037004, 1.252279, 12.608555], [7.390662, 6.466337, 11.778822], [9.042732, 4.250498, 10.952787], [7.390984, 1.99329, 10.32266], [9.040699, -0.23172, 9.58615], [7.40526, 4.977426, 8.608582], [9.035469, 2.681924, 8.195832], [7.312929, 0.340532, 7.436243], [8.974923, 5.47034, 5.861494], [7.428314, 3.125059, 6.078261]]}, "relaxed_by_dft_angstrom": {"symbols": ["Ta", "Ta", "Ta", "Ta", "Ta", "Ta", "Ta", "Ta", "Ta", "Ta", "Ta", "Ta", "Ta", "Ta", "Ta", "Ta", "Ta", "Ta", "Ta", "Ta", "Ta", "Ta", "Ta", "Ta", "Ta", "Y", "Ta", "Ta", "Ta", "Ta", "Ta", "Ta", "Ta", "Ta", "Ta", "Ta", "Ta", "Ta", "Ta", "Ta", "Ta", "Ta", "Ta", "Ta", "Ta", "Ta", "Ta", "Ta", "Ta", "Ta", "Ta", "Ta", "Ta", "Ta", "Ta", "Ta", "Ta", "Ta", "Ta", "Ta", "Ta", "Ta", "Ta", "Ta", "Ta", "Ta", "Ta", "Ta", "Ta", "Ta", "Ta", "Ta", "Ta", "Ta", "Ta", "Ta", "Ta", "Ta", "Ta", "Ta", "Ta", "Ta", "Ta", "Ta"], "cell": [[9.9156, 0.0, 0.0], [0.0, 7.390652, 0.0], [-0.110173, -1.354953, 21.16825]], "positions": [[2.37661, 5.601047, 16.405132], [0.725687, 3.315355, 17.236215], [2.380186, 1.058938, 17.729397], [0.72102, -1.110753, 18.531903], [2.371319, 4.030913, 19.346008], [0.716861, 1.781549, 20.027151], [2.376855, -0.421633, 20.755041], [0.824777, 6.050239, 0.303878], [2.502287, 3.848074, 1.100362], [0.821379, 1.631435, 1.770207], [2.529641, 6.799226, 2.459388], [0.812042, 4.493444, 3.243189], [2.357572, 2.198148, 4.030841], [0.791504, -0.460669, 4.462094], [2.393527, 2.831475, 15.174312], [0.742094, 0.500548, 15.219616], [2.415723, 5.914401, 13.792176], [0.756889, 3.665921, 13.168066], [2.410259, 1.3704, 12.602204], [0.763057, 6.598138, 11.675617], [2.425013, 4.351285, 10.980883], [0.769756, 2.109657, 10.320487], [2.434908, -0.087186, 9.495493], [0.774733, 5.147226, 8.709722], [2.417372, 2.926368, 8.226271], [0.764973, 0.822602, 6.904545], [2.63015, 5.702789, 6.378718], [0.773744, 3.783852, 5.929409], [5.674444, 5.619671, 16.430042], [4.03003, 3.324249, 17.256252], [5.682335, 1.069445, 17.736619], [4.029312, -1.102828, 18.563335], [5.674782, 4.029929, 19.386743], [4.030195, 1.779884, 20.071729], [5.671309, -0.412202, 20.798674], [4.155114, 6.066399, 0.391971], [5.778111, 3.879009, 1.206789], [4.148565, 1.666053, 1.858991], [5.771987, 6.775663, 2.630969], [4.051769, 4.613777, 3.511869], [5.76644, 2.383477, 4.08886], [4.082372, 0.111554, 4.709887], [5.697945, 2.852814, 15.189758], [4.048484, 0.519074, 15.194738], [5.718386, 5.901124, 13.815602], [4.060302, 3.649876, 13.163534], [5.715776, 1.370642, 12.615614], [4.06546, 6.58992, 11.724071], [5.722771, 4.335272, 10.996059], [4.072555, 2.091355, 10.316986], [5.725413, -0.110531, 9.576397], [4.120413, 5.081864, 8.704626], [5.733423, 2.840362, 8.132072], [4.170323, 0.537912, 7.370456], [5.751846, 5.461209, 6.001978], [3.960837, 3.164143, 6.043827], [8.975403, 5.601354, 16.404391], [7.335639, 3.324632, 17.255067], [8.985829, 1.058991, 17.728325], [7.327295, -1.102202, 18.560616], [8.979818, 4.030625, 19.344957], [7.316809, 1.780193, 20.068795], [8.968688, -0.422196, 20.754], [7.400583, 6.065166, 0.384661], [9.053678, 3.84797, 1.096067], [7.398105, 1.669476, 1.85485], [9.013103, 6.802809, 2.44071], [7.501554, 4.616907, 3.520715], [9.172606, 2.197571, 4.016142], [7.454843, 0.108937, 4.704801], [9.005888, 2.830408, 15.175002], [7.350057, 0.518552, 15.197808], [9.023157, 5.916389, 13.792526], [7.368742, 3.650614, 13.165493], [9.021869, 1.369986, 12.604192], [7.37283, 6.589622, 11.725327], [9.021033, 4.350767, 10.982632], [7.373079, 2.091624, 10.321617], [9.015708, -0.086574, 9.498333], [7.341816, 5.084791, 8.708397], [9.047845, 2.925032, 8.241149], [7.277645, 0.538259, 7.367193], [8.85533, 5.711817, 6.392882], [7.549699, 3.159842, 6.045015]]}}, {"cell": "Σ5(210) tilt boundary with one Y", "site": "in place of one Ta, 0.0 Å from site 1, 16 neighbours at 3.04–3.76 Å and the next at 4.81", "energy_from_the_grain_eV": -1.335, "k_mesh": [3, 5, 2], "energy_eV": -829223.4346501387, "stress_GPa": [[-0.5255, 0.0008, -0.2076], [0.0008, 0.0139, 0.3643], [-0.2076, 0.3643, -0.3448]], "total_site_moment_bohr_magnetons": 0.0, "start_made_by": "relaxation in the learned potential PET-OMat", "start_angstrom": {"symbols": ["Ta", "Ta", "Ta", "Ta", "Ta", "Ta", "Ta", "Ta", "Ta", "Ta", "Ta", "Ta", "Ta", "Ta", "Ta", "Ta", "Ta", "Ta", "Ta", "Ta", "Ta", "Ta", "Ta", "Ta", "Ta", "Ta", "Ta", "Ta", "Ta", "Ta", "Ta", "Ta", "Ta", "Ta", "Ta", "Ta", "Ta", "Ta", "Ta", "Ta", "Ta", "Ta", "Ta", "Y", "Ta", "Ta", "Ta", "Ta", "Ta", "Ta", "Ta", "Ta", "Ta", "Ta", "Ta", "Ta", "Ta", "Ta", "Ta", "Ta", "Ta", "Ta", "Ta", "Ta", "Ta", "Ta", "Ta", "Ta", "Ta", "Ta", "Ta", "Ta", "Ta", "Ta", "Ta", "Ta", "Ta", "Ta", "Ta", "Ta", "Ta", "Ta", "Ta", "Ta"], "cell": [[9.9156, 0.0, 0.0], [0.0, 7.390652, 0.0], [-0.110173, -1.354953, 21.16825]], "positions": [[2.282096, 5.697146, 16.501147], [0.708044, 3.452077, 17.248243], [2.350487, 1.215665, 17.81014], [0.716682, -0.96222, 18.622906], [2.368754, 4.175279, 19.390921], [0.709441, 1.948701, 20.101429], [2.365637, -0.246036, 20.810394], [0.817784, 6.249671, 0.441777], [2.469436, 4.060816, 1.159782], [0.810736, 1.826898, 1.857944], [2.458323, 6.963124, 2.642633], [0.80535, 4.803296, 3.476924], [2.453477, 2.540488, 3.997482], [0.791389, 0.267576, 4.73817], [2.340525, 2.907934, 15.15903], [0.726683, 0.520947, 15.152233], [2.324262, 5.678244, 13.792396], [0.738747, 3.440472, 13.068306], [2.382758, 1.197161, 12.509439], [0.759522, 6.377502, 11.669005], [2.420429, 4.141619, 10.919091], [0.768728, 1.893807, 10.235189], [2.429511, -0.348332, 9.482095], [0.779041, 4.847037, 8.602042], [2.435637, 2.576809, 8.093251], [0.787826, 0.294308, 7.359206], [2.444799, 5.526089, 6.027183], [0.792493, 3.206428, 6.044691], [5.790631, 5.69513, 16.517018], [4.031671, 3.477872, 17.239127], [5.707371, 1.217352, 17.815199], [4.021857, -0.961124, 18.595598], [5.673666, 4.176739, 19.391246], [4.017817, 1.94615, 20.089126], [5.663186, -0.245635, 20.810915], [4.120839, 6.253407, 0.438033], [5.769096, 4.061194, 1.159949], [4.11444, 1.828093, 1.857345], [5.761792, 6.963401, 2.642755], [4.109753, 4.803713, 3.476487], [5.758233, 2.540423, 3.996983], [4.096425, 0.267723, 4.739736], [5.754239, 2.910237, 15.165641], [4.049214, 0.449296, 15.151514], [5.813789, 5.685193, 13.805578], [4.06471, 3.460158, 13.079418], [5.748599, 1.195463, 12.513321], [4.073209, 6.37801, 11.70208], [5.726013, 4.140778, 10.918354], [4.07576, 1.891923, 10.248094], [5.72935, -0.348261, 9.482266], [4.082087, 4.848841, 8.607244], [5.736339, 2.576491, 8.093839], [4.088655, 0.293549, 7.362823], [5.748234, 5.526308, 6.027753], [4.096676, 3.204181, 6.045915], [8.990262, 5.753621, 16.480649], [7.358477, 3.454381, 17.249092], [8.987164, 1.195674, 17.755972], [7.336474, -0.961797, 18.626711], [8.979453, 4.176995, 19.404199], [7.32644, 1.949799, 20.103406], [8.972831, -0.248179, 20.816978], [7.424518, 6.249733, 0.442765], [9.077414, 4.058217, 1.163464], [7.418301, 1.826917, 1.858078], [9.06811, 6.962371, 2.645479], [7.414248, 4.803676, 3.476649], [9.063544, 2.541225, 3.99792], [7.401839, 0.267917, 4.738192], [9.005753, 2.862603, 15.161055], [7.371405, 0.522994, 15.146939], [9.027742, 5.737853, 13.824571], [7.386646, 3.438254, 13.069099], [9.023029, 1.177192, 12.564775], [7.380608, 6.377534, 11.670795], [9.030657, 4.143175, 10.904745], [7.383743, 1.893407, 10.236182], [9.037004, -0.350805, 9.471985], [7.384699, 4.847531, 8.602094], [9.043314, 2.57441, 8.088025], [7.390698, 0.294991, 7.359087], [9.054277, 5.5276, 6.02884], [7.398489, 3.206816, 6.044244]]}, "relaxed_by_dft_angstrom": {"symbols": ["Ta", "Ta", "Ta", "Ta", "Ta", "Ta", "Ta", "Ta", "Ta", "Ta", "Ta", "Ta", "Ta", "Ta", "Ta", "Ta", "Ta", "Ta", "Ta", "Ta", "Ta", "Ta", "Ta", "Ta", "Ta", "Ta", "Ta", "Ta", "Ta", "Ta", "Ta", "Ta", "Ta", "Ta", "Ta", "Ta", "Ta", "Ta", "Ta", "Ta", "Ta", "Ta", "Ta", "Y", "Ta", "Ta", "Ta", "Ta", "Ta", "Ta", "Ta", "Ta", "Ta", "Ta", "Ta", "Ta", "Ta", "Ta", "Ta", "Ta", "Ta", "Ta", "Ta", "Ta", "Ta", "Ta", "Ta", "Ta", "Ta", "Ta", "Ta", "Ta", "Ta", "Ta", "Ta", "Ta", "Ta", "Ta", "Ta", "Ta", "Ta", "Ta", "Ta", "Ta"], "cell": [[9.9156, 0.0, 0.0], [0.0, 7.390652, 0.0], [-0.110173, -1.354953, 21.16825]], "positions": [[2.205318, 5.713815, 16.512192], [0.700751, 3.431608, 17.289926], [2.370887, 1.21734, 17.791967], [0.707938, -0.969215, 18.629284], [2.382023, 4.171189, 19.394018], [0.716238, 1.938576, 20.102418], [2.370538, -0.250797, 20.809397], [0.822605, 6.244911, 0.443964], [2.477699, 4.062632, 1.159146], [0.817942, 1.830261, 1.851924], [2.464748, 6.968546, 2.637185], [0.80903, 4.807237, 3.481255], [2.461053, 2.541389, 3.992976], [0.817142, 0.270701, 4.737785], [2.294532, 2.94976, 15.162337], [0.717263, 0.557031, 15.155378], [2.262529, 5.705079, 13.784062], [0.736836, 3.422762, 13.028769], [2.403721, 1.196353, 12.527888], [0.75099, 6.36779, 11.653905], [2.432632, 4.130413, 10.918434], [0.764745, 1.879348, 10.232512], [2.425451, -0.3587, 9.47721], [0.777874, 4.840323, 8.601355], [2.432188, 2.573089, 8.094186], [0.771766, 0.297828, 7.358765], [2.446061, 5.520509, 6.052549], [0.796755, 3.201014, 6.041001], [5.847123, 5.711758, 16.516509], [4.029488, 3.505246, 17.221071], [5.685234, 1.216344, 17.797112], [4.022689, -0.971983, 18.582378], [5.659559, 4.170111, 19.395], [4.019391, 1.940615, 20.081636], [5.665379, -0.251485, 20.809688], [4.124478, 6.253104, 0.433494], [5.769226, 4.062238, 1.159401], [4.121809, 1.83, 1.854213], [5.771104, 6.96855, 2.63695], [4.11424, 4.808044, 3.48012], [5.766441, 2.541305, 3.99268], [4.119617, 0.267754, 4.739347], [5.796528, 2.95034, 15.160459], [4.045668, 0.463516, 15.166072], [5.869943, 5.710147, 13.787685], [4.061962, 3.482492, 13.098389], [5.722758, 1.197584, 12.532842], [4.069525, 6.367043, 11.708122], [5.709107, 4.131228, 10.919269], [4.071851, 1.880074, 10.251047], [5.724444, -0.358194, 9.47723], [4.079475, 4.835819, 8.614228], [5.727685, 2.573329, 8.094977], [4.07379, 0.293923, 7.362285], [5.747738, 5.521013, 6.05267], [4.09714, 3.193141, 6.039066], [8.977078, 5.735869, 16.483764], [7.356558, 3.426159, 17.292265], [8.987779, 1.197326, 17.768997], [7.342032, -0.970144, 18.630306], [8.979931, 4.168896, 19.417765], [7.323776, 1.938359, 20.103472], [8.976045, -0.255989, 20.81955], [7.426836, 6.244325, 0.444218], [9.081408, 4.055038, 1.167168], [7.426155, 1.829919, 1.851745], [9.0758, 6.96393, 2.642792], [7.419116, 4.807245, 3.481113], [9.071292, 2.543071, 4.000087], [7.421759, 0.270543, 4.737599], [9.004173, 2.915688, 15.15821], [7.373734, 0.557546, 15.165664], [9.03101, 5.732518, 13.811456], [7.388907, 3.428611, 13.032456], [9.018302, 1.182371, 12.551363], [7.384612, 6.368789, 11.654819], [9.027087, 4.128463, 10.895409], [7.377696, 1.879597, 10.233532], [9.032441, -0.360557, 9.464775], [7.380813, 4.84086, 8.601716], [9.037516, 2.568908, 8.083564], [7.376052, 0.298578, 7.35834], [9.05481, 5.522332, 6.039337], [7.39602, 3.201118, 6.041185]]}}, {"cell": "Σ5(210) tilt boundary with one Y", "site": "in place of one Ta, 0.4 Å from site 3, with like sites only 2.63 Å apart, 12 neighbours at 2.71–3.54 Å and the next at 3.95", "energy_from_the_grain_eV": -1.304, "k_mesh": [3, 5, 2], "energy_eV": -829223.3873268783, "stress_GPa": [[-0.1383, 0.0037, -0.1928], [0.0037, -0.0022, 0.7789], [-0.1928, 0.7789, -0.6042]], "total_site_moment_bohr_magnetons": 0.0, "start_made_by": "relaxation in the learned potential PET-OMat", "start_angstrom": {"symbols": ["Ta", "Ta", "Ta", "Ta", "Ta", "Ta", "Ta", "Ta", "Ta", "Ta", "Ta", "Ta", "Ta", "Ta", "Ta", "Ta", "Ta", "Ta", "Ta", "Ta", "Ta", "Ta", "Ta", "Ta", "Ta", "Ta", "Ta", "Ta", "Ta", "Ta", "Ta", "Ta", "Ta", "Ta", "Ta", "Ta", "Ta", "Ta", "Ta", "Ta", "Ta", "Ta", "Ta", "Ta", "Ta", "Ta", "Ta", "Ta", "Ta", "Ta", "Ta", "Ta", "Ta", "Ta", "Ta", "Ta", "Ta", "Ta", "Ta", "Ta", "Ta", "Ta", "Ta", "Ta", "Ta", "Ta", "Ta", "Ta", "Ta", "Y", "Ta", "Ta", "Ta", "Ta", "Ta", "Ta", "Ta", "Ta", "Ta", "Ta", "Ta", "Ta", "Ta", "Ta"], "cell": [[9.9156, 0.0, 0.0], [0.0, 7.390652, 0.0], [-0.110173, -1.354953, 21.16825]], "positions": [[2.392848, 5.762268, 16.460534], [0.731267, 3.500128, 17.198525], [2.380596, 1.246567, 17.72841], [0.726644, -0.90073, 18.546147], [2.375904, 4.236775, 19.339759], [0.719383, 2.019283, 20.045468], [2.371086, -0.164305, 20.75054], [0.827715, 6.327774, 0.363086], [2.476034, 4.153856, 1.130823], [0.827275, 1.927539, 1.789731], [2.471703, 7.066873, 2.534938], [0.794245, 4.933402, 3.49109], [2.461755, 2.640502, 3.950098], [0.92436, 0.302267, 4.684649], [2.389834, 2.800647, 15.155569], [0.741618, 0.480036, 15.191131], [2.408868, 5.684063, 13.844293], [0.749724, 3.380566, 13.102415], [2.402372, 1.109125, 12.592628], [0.761079, 6.292391, 11.719257], [2.408439, 4.03592, 10.953391], [0.762097, 1.798061, 10.271477], [2.414111, -0.449757, 9.49175], [0.773846, 4.72195, 8.667123], [2.415743, 2.472645, 8.08235], [0.753667, 0.217225, 7.367563], [2.432467, 5.458379, 6.19603], [0.752345, 3.12123, 6.024728], [5.696548, 5.761541, 16.462717], [4.035398, 3.500225, 17.197918], [5.685696, 1.245559, 17.729097], [4.032794, -0.900828, 18.546678], [5.6827, 4.234901, 19.337706], [4.026932, 2.019326, 20.045933], [5.675841, -0.172903, 20.754584], [4.1275, 6.327488, 0.364446], [5.776543, 4.159097, 1.13034], [4.124391, 1.927258, 1.792614], [5.773964, 7.081905, 2.529393], [4.126513, 4.924756, 3.487488], [5.744923, 2.642968, 3.917622], [4.061738, 0.29366, 4.675776], [5.694968, 2.79526, 15.157154], [4.044114, 0.481009, 15.190983], [5.711161, 5.680379, 13.848638], [4.05167, 3.380852, 13.102921], [5.700355, 1.105681, 12.602432], [4.052467, 6.292112, 11.718647], [5.708242, 4.030091, 10.96931], [4.057122, 1.799388, 10.269735], [5.687875, -0.460044, 9.554845], [4.057971, 4.723013, 8.663116], [5.742026, 2.477542, 8.081761], [4.077394, 0.219702, 7.360769], [5.654502, 5.477086, 6.286848], [4.105187, 3.126952, 6.025251], [9.004265, 5.761192, 16.462362], [7.341263, 3.499767, 17.197974], [8.990419, 1.245254, 17.729124], [7.337675, -0.902119, 18.547759], [8.984265, 4.234619, 19.337157], [7.330829, 2.015768, 20.042011], [8.981239, -0.173152, 20.754211], [7.435491, 6.328441, 0.378533], [9.091292, 4.1595, 1.131296], [7.429112, 1.935038, 1.789643], [9.089169, 7.08275, 2.522366], [7.424182, 4.908827, 3.421182], [9.093695, 2.643499, 3.902392], [7.454989, 0.357366, 4.932362], [9.002884, 2.795, 15.157347], [7.350838, 0.475535, 15.186882], [9.021719, 5.680339, 13.847801], [7.358091, 3.372546, 13.106822], [9.018348, 1.105596, 12.60351], [7.364017, 6.285566, 11.746106], [9.021623, 4.029978, 10.970912], [7.366225, 1.788274, 10.28331], [9.051298, -0.461227, 9.555742], [7.372261, 4.731505, 8.703441], [9.011236, 2.475638, 8.086694], [7.381467, 0.179889, 7.62362], [9.128797, 5.46246, 6.300331], [7.399147, 3.406726, 6.019292]]}, "relaxed_by_dft_angstrom": {"symbols": ["Ta", "Ta", "Ta", "Ta", "Ta", "Ta", "Ta", "Ta", "Ta", "Ta", "Ta", "Ta", "Ta", "Ta", "Ta", "Ta", "Ta", "Ta", "Ta", "Ta", "Ta", "Ta", "Ta", "Ta", "Ta", "Ta", "Ta", "Ta", "Ta", "Ta", "Ta", "Ta", "Ta", "Ta", "Ta", "Ta", "Ta", "Ta", "Ta", "Ta", "Ta", "Ta", "Ta", "Ta", "Ta", "Ta", "Ta", "Ta", "Ta", "Ta", "Ta", "Ta", "Ta", "Ta", "Ta", "Ta", "Ta", "Ta", "Ta", "Ta", "Ta", "Ta", "Ta", "Ta", "Ta", "Ta", "Ta", "Ta", "Ta", "Y", "Ta", "Ta", "Ta", "Ta", "Ta", "Ta", "Ta", "Ta", "Ta", "Ta", "Ta", "Ta", "Ta", "Ta"], "cell": [[9.9156, 0.0, 0.0], [0.0, 7.390652, 0.0], [-0.110173, -1.354953, 21.16825]], "positions": [[2.377969, 5.812323, 16.494327], [0.726785, 3.551901, 17.182886], [2.378372, 1.282239, 17.717311], [0.723603, -0.868023, 18.57833], [2.371578, 4.260989, 19.342356], [0.714801, 2.048265, 20.037555], [2.368499, -0.137012, 20.763734], [0.822597, 6.354334, 0.374417], [2.47377, 4.173935, 1.111022], [0.819015, 1.941493, 1.77623], [2.469532, 7.085644, 2.561222], [0.820298, 4.943632, 3.465125], [2.462565, 2.690387, 3.920858], [0.925404, 0.335881, 4.718757], [2.392483, 2.79782, 15.149657], [0.741717, 0.472012, 15.131587], [2.411918, 5.613507, 13.881001], [0.75447, 3.321522, 13.082371], [2.406416, 1.066402, 12.583319], [0.766626, 6.255131, 11.760898], [2.413327, 4.020724, 10.939424], [0.774352, 1.775512, 10.269516], [2.416636, -0.47389, 9.53022], [0.799236, 4.693307, 8.637381], [2.423272, 2.427755, 8.07338], [0.727897, 0.167643, 7.390462], [2.440918, 5.396307, 6.094104], [0.747206, 3.055038, 6.022813], [5.678641, 5.822812, 16.508462], [4.032015, 3.552203, 17.182394], [5.684232, 1.283971, 17.72363], [4.026323, -0.867611, 18.579135], [5.678331, 4.261575, 19.34627], [4.024927, 2.04881, 20.038328], [5.670824, -0.13893, 20.7628], [4.127545, 6.354883, 0.375605], [5.775749, 4.18625, 1.117184], [4.127304, 1.942661, 1.779936], [5.770551, 7.099052, 2.583149], [4.10665, 4.943358, 3.466253], [5.734287, 2.711264, 3.866423], [4.028484, 0.346096, 4.717541], [5.697717, 2.795019, 15.152308], [4.043417, 0.47203, 15.131532], [5.717497, 5.597786, 13.898594], [4.057105, 3.321035, 13.081566], [5.707881, 1.058497, 12.596951], [4.054974, 6.255708, 11.759968], [5.714047, 4.007786, 10.954121], [4.05489, 1.776225, 10.268259], [5.67076, -0.491961, 9.609576], [4.046988, 4.6932, 8.63761], [5.759044, 2.433639, 8.090252], [4.101976, 0.166574, 7.391758], [5.634765, 5.476228, 6.132779], [4.129743, 3.068004, 6.024644], [8.991904, 5.823067, 16.507837], [7.336848, 3.558671, 17.185426], [8.987087, 1.28342, 17.722783], [7.332732, -0.869883, 18.588192], [8.98031, 4.26108, 19.346315], [7.327401, 2.050608, 20.034226], [8.980953, -0.13931, 20.761411], [7.432958, 6.365785, 0.404415], [9.086158, 4.184153, 1.117153], [7.426943, 1.946919, 1.783204], [9.084886, 7.098529, 2.577944], [7.421365, 4.954938, 3.429597], [9.105487, 2.709317, 3.853276], [7.443125, 0.515529, 5.016971], [9.002401, 2.796216, 15.152626], [7.350588, 0.466444, 15.128895], [9.020597, 5.599327, 13.897812], [7.363213, 3.308191, 13.086074], [9.019927, 1.058152, 12.596798], [7.368046, 6.238337, 11.793792], [9.028543, 4.006779, 10.954771], [7.371853, 1.764037, 10.286214], [9.078358, -0.491872, 9.61037], [7.378801, 4.685413, 8.706531], [9.004201, 2.436522, 8.097026], [7.376168, 0.014525, 7.678276], [9.16717, 5.466378, 6.134459], [7.403447, 3.441011, 5.998721]]}}], "run_times": ["r²SCAN equation of state in the DFT code (1 atoms): 13 s on 16 vCPUs (Intel Xeon).", "vibrations with the learned potential PET-OMat (128 atoms): 99 s on 16 vCPUs (AMD EPYC).", "search for sites, and vibrations, with the learned potential PET-OMat, 4 runs (80 to 128 atoms): 86 to 134 s each on 16 vCPUs (AMD EPYC, Intel Xeon).", "r²SCAN relaxation, 11 runs (80 to 128 atoms): 41 to 1,551 s each on 16 vCPUs (AMD EPYC, Intel Xeon).", "search for the boundary's structure with the learned potential PET-OMat, 3 runs (80 to 108 atoms): 35 to 61 s each on 16 vCPUs (AMD EPYC)."]}